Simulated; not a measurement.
{"material": "Nb in Ru at 600 K", "family": "solutes at the grain boundaries of liners, plugs and other chip metals", "design": {"metal": "Ru", "solute": "Nb", "kelvin": 600}, "subject": "A solute's segregation to high-angle grain boundaries of a metal", "method": "The DFT code: r²SCAN with PAW at 420 eV and Gaussian smearing of 0.2 eV, extrapolated to none, with spin where the host is Co, and a starting spin on solutes that may keep one. One solute lies in a crystal of 96 to 128 atoms, or at one of three high-angle boundaries in a periodic bicrystal of 80 to 112. The learned potential PET-OMat (or PET-MAD, for Ti, and for O and F in Co, Mo and W) picks up to four sites at each, and DFT relaxes them. The boundaries' widths, the harmonic vibrations and the thermal expansion come from such a potential. White and Coghlan's isotherm combines the sites. Each energy is corrected, from DFT's stress, for the strain that the cell would release if the grain could swell or the boundary widen. The boundary's stiffness is the potential's.", "check_against_measurements": {"summary": "No usable free energy of one solute was found measured in any of these metals, so the checks are on others. On fourteen pairs in Cu, Ni, Al, Pt and Nb, the change between two solutes was 0.28 eV off, against 0.46 for predicting no change, and on ten in Fe it was 0.55 against 0.35, mostly since P and S were 1.1 and 0.7 eV too strong, with nearly every large change in the right direction. The measured values were about 0.6 of ours, so the error grows with the strength. Four pairs in hcp metals were checked, which is too few for a verdict. Ca and Y in Mg (−0.37 and −0.25 eV) were near the −0.32 and −0.27 that we derived from single boundaries' profiles (Mouhib 2024, whose own value from the peak is about −0.16, and Robson 2016). Co and Cr in Zr were too strong by 1.2 and 0.5 eV, against tracer diffusion's −0.07 and 0 (Corvalán Moya 2007), and the cause is unchecked. In an as-grown Ru film, which needn't be at equilibrium, one impurity that segregates in our calculation wasn't enriched at the boundaries (Wang and co-workers). Nothing checks the deepest site or the added volume, and the clean boundaries' energies, which the reports print, failed a check against hot metals, by threefold in W and Mo.", "properties": {"free energy of segregation to the boundaries": {"bar": "unchecked", "least_change_taken_as_resolved": "0.7 eV"}}, "failed": {"a clean boundary's energy": "an error in a change of 0.60 in the logarithm, against a bar of 0.30 and 0.50 for predicting no change"}}, "limits": "Three ordered boundaries stand for a polycrystal's. The sites fill independently, so solutes neither attract nor repel one another, beyond their own images 5 to 10 Å away. Whether the solute would dissolve or precipitate isn't tested. A site is set aside if the boundary rebuilds around it and stays so without the solute. In the small cell one grain can slide about 1 Å towards a solute. Such sites are kept, and their number is rough. A solute with no preference comes out near −0.05 eV, since the sites that are counted can make several monolayers. The boundaries in Ti, hcp Co and Au include twins or other boundaries of low energy, since some that are more general rebuild in the potential. r²SCAN in the DFT code gives hcp Co a fault of −75 mJ/m², against a measured 27 (Korner 1983), and magnetises Pd, which is held nonmagnetic here. The causes are unchecked. A solute with spin starts from one state in each cell, and no lower one is sought. In test cells of non-magnetic metals, of which only Cu's had a grain boundary, other starts lowered none by more than 0.13 eV, except Co in Au (0.7 eV). At the twist boundaries of Ti and hcp Co, the k-mesh lacks some of the cell's symmetry along its long axis, which the DFT code may warn of. The effect wasn't measured.", "values": [{"property": "volume that one dissolved atom adds", "value": 4.008, "unit": "Å³"}, {"property": "free energy of segregation to the boundaries", "value": -0.311, "unit": "eV"}, {"property": "segregation energy at the deepest site that was calculated", "value": -0.391, "unit": "eV"}], "free_energy_of_segregation_eV_by_kelvin": {"400": -0.3, "500": -0.306, "600": -0.311, "700": -0.317, "800": -0.324, "900": -0.332}, "report": "Ru is hcp here, with a = 2.704 Å, c = 4.262 Å and a bulk modulus of 339 GPa.\nIn the grain, Nb (in place of one Ru, 12 neighbours at 2.67–2.74 Å and the next at 3.77) changes the volume by +4.01 Å³, or +30% of one Ru atom's. The learned potential PET-OMat relaxed that cell, and r²SCAN relaxed it further.\nThe energy to move one Nb from the grain to each site, without vibrations, so that a negative one attracts it. The learned potential PET-OMat picked and first relaxed these sites, and r²SCAN in the DFT code relaxed them further wherever its forces asked for that. A site's number names a place in that clean boundary, and is the same for every solute in this metal. Its count can take in other sites that are nearly alike.\n  Σ7(21-30) tilt, clean 1.90 J/m² at 0 K:\n    -0.39 eV, counted as 6.6 sites/nm² (in place of one Ru, 0.2 Å from site 2, 10 neighbours at 2.57–2.93 Å and the next at 3.42)\n    -0.14 eV, counted as 6.6 sites/nm² (in place of one Ru, 0.2 Å from site 3, 11 neighbours at 2.42–3.11 Å and the next at 3.43)\n    -0.08 eV, counted as 6.6 sites/nm² (in place of one Ru, 0.1 Å from site 6, 12 neighbours at 2.56–3.02 Å and the next at 3.68)\n  (11-22) twin, clean 0.77 J/m² at 0 K:\n    -0.25 eV, counted as 8.5 sites/nm² (in place of one Ru, 0.0 Å from site 3, with like sites only 2.65 Å apart, 12 neighbours at 2.67–2.79 Å and the next at 3.76)\n    -0.07 eV, counted as 16.9 sites/nm² (in place of one Ru, 0.1 Å from site 1, with like sites only 2.50 Å apart, 11 neighbours at 2.51–2.81 Å and the next at 3.57)\n    -0.03 eV, counted as 16.9 sites/nm² (in place of one Ru, 0.0 Å from site 2, with like sites only 2.65 Å apart, 12 neighbours at 2.64–2.77 Å and the next at 3.73)\n  Σ7(0001) twist, clean 1.19 J/m² at 0 K:\n    -0.27 eV, counted as 27.1 sites/nm² (in place of one Ru, 0.1 Å from site 6, 13 neighbours at 2.51–3.29 Å and the next at 3.76)\n    +0.02 eV, counted as 2.3 sites/nm² (in place of one Ru, with the grains slid, 12 neighbours at 2.62–2.74 Å and the next at 3.67)\n    Sites set aside, since the metal stayed rebuilt in the potential once the solute was gone: 1.\nTo the three boundaries together, at 600 K and a quarter of a monolayer, the free energy of segregation is -0.31 eV. It would be -0.29 without the vibrations and thermal expansion, which are the learned potential's, on the structures that it relaxed.", "cells": [{"cell": "clean grain", "k_mesh": [5, 5, 5], "energy_eV": -565507.420461315, "stress_GPa": [[-0.1759, 0.0, -0.0], [0.0, -0.1759, -0.0], [-0.0, -0.0, -0.1115]], "total_site_moment_bohr_magnetons": 0.0, "start_made_by": "the ideal lattice", "start_angstrom": {"symbols": ["Ru", "Ru", "Ru", "Ru", "Ru", "Ru", "Ru", "Ru", "Ru", "Ru", "Ru", "Ru", "Ru", "Ru", "Ru", "Ru", "Ru", "Ru", "Ru", "Ru", "Ru", "Ru", "Ru", "Ru", "Ru", "Ru", "Ru", "Ru", "Ru", "Ru", "Ru", "Ru", "Ru", "Ru", "Ru", "Ru", "Ru", "Ru", "Ru", "Ru", "Ru", "Ru", "Ru", "Ru", "Ru", "Ru", "Ru", "Ru", "Ru", "Ru", "Ru", "Ru", "Ru", "Ru", "Ru", "Ru", "Ru", "Ru", "Ru", "Ru", "Ru", "Ru", "Ru", "Ru", "Ru", "Ru", "Ru", "Ru", "Ru", "Ru", "Ru", "Ru", "Ru", "Ru", "Ru", "Ru", "Ru", "Ru", "Ru", "Ru", "Ru", "Ru", "Ru", "Ru", "Ru", "Ru", "Ru", "Ru", "Ru", "Ru", "Ru", "Ru", "Ru", "Ru", "Ru", "Ru"], "cell": [[10.8148, 0.0, 0.0], [-5.4074, 9.365892, 0.0], [0.0, 0.0, 12.7848]], "positions": [[0.0, 0.0, 0.0], [0.0, 1.560982, 2.1308], [0.0, 0.0, 4.2616], [0.0, 1.560982, 6.3924], [0.0, 0.0, 8.5232], [0.0, 1.560982, 10.654], [-1.35185, 2.341473, 0.0], [-1.35185, 3.902455, 2.1308], [-1.35185, 2.341473, 4.2616], [-1.35185, 3.902455, 6.3924], [-1.35185, 2.341473, 8.5232], [-1.35185, 3.902455, 10.654], [-2.7037, 4.682946, 0.0], [-2.7037, 6.243928, 2.1308], [-2.7037, 4.682946, 4.2616], [-2.7037, 6.243928, 6.3924], [-2.7037, 4.682946, 8.5232], [-2.7037, 6.243928, 10.654], [-4.05555, 7.024419, 0.0], [-4.05555, 8.585401, 2.1308], [-4.05555, 7.024419, 4.2616], [-4.05555, 8.585401, 6.3924], [-4.05555, 7.024419, 8.5232], [-4.05555, 8.585401, 10.654], [2.7037, 0.0, 0.0], [2.7037, 1.560982, 2.1308], [2.7037, 0.0, 4.2616], [2.7037, 1.560982, 6.3924], [2.7037, 0.0, 8.5232], [2.7037, 1.560982, 10.654], [1.35185, 2.341473, 0.0], [1.35185, 3.902455, 2.1308], [1.35185, 2.341473, 4.2616], [1.35185, 3.902455, 6.3924], [1.35185, 2.341473, 8.5232], [1.35185, 3.902455, 10.654], [0.0, 4.682946, 0.0], [0.0, 6.243928, 2.1308], [0.0, 4.682946, 4.2616], [0.0, 6.243928, 6.3924], [0.0, 4.682946, 8.5232], [0.0, 6.243928, 10.654], [-1.35185, 7.024419, 0.0], [-1.35185, 8.585401, 2.1308], [-1.35185, 7.024419, 4.2616], [-1.35185, 8.585401, 6.3924], [-1.35185, 7.024419, 8.5232], [-1.35185, 8.585401, 10.654], [5.4074, 0.0, 0.0], [5.4074, 1.560982, 2.1308], [5.4074, 0.0, 4.2616], [5.4074, 1.560982, 6.3924], [5.4074, 0.0, 8.5232], [5.4074, 1.560982, 10.654], [4.05555, 2.341473, 0.0], [4.05555, 3.902455, 2.1308], [4.05555, 2.341473, 4.2616], [4.05555, 3.902455, 6.3924], [4.05555, 2.341473, 8.5232], [4.05555, 3.902455, 10.654], [2.7037, 4.682946, 0.0], [2.7037, 6.243928, 2.1308], [2.7037, 4.682946, 4.2616], [2.7037, 6.243928, 6.3924], [2.7037, 4.682946, 8.5232], [2.7037, 6.243928, 10.654], [1.35185, 7.024419, 0.0], [1.35185, 8.585401, 2.1308], [1.35185, 7.024419, 4.2616], [1.35185, 8.585401, 6.3924], [1.35185, 7.024419, 8.5232], [1.35185, 8.585401, 10.654], [8.1111, 0.0, 0.0], [8.1111, 1.560982, 2.1308], [8.1111, 0.0, 4.2616], [8.1111, 1.560982, 6.3924], [8.1111, 0.0, 8.5232], [8.1111, 1.560982, 10.654], [6.75925, 2.341473, 0.0], [6.75925, 3.902455, 2.1308], [6.75925, 2.341473, 4.2616], [6.75925, 3.902455, 6.3924], [6.75925, 2.341473, 8.5232], [6.75925, 3.902455, 10.654], [5.4074, 4.682946, 0.0], [5.4074, 6.243928, 2.1308], [5.4074, 4.682946, 4.2616], [5.4074, 6.243928, 6.3924], [5.4074, 4.682946, 8.5232], [5.4074, 6.243928, 10.654], [4.05555, 7.024419, 0.0], [4.05555, 8.585401, 2.1308], [4.05555, 7.024419, 4.2616], [4.05555, 8.585401, 6.3924], [4.05555, 7.024419, 8.5232], [4.05555, 8.585401, 10.654]]}, "relaxed_by_dft_angstrom": {"symbols": ["Ru", "Ru", "Ru", "Ru", "Ru", "Ru", "Ru", "Ru", "Ru", "Ru", "Ru", "Ru", "Ru", "Ru", "Ru", "Ru", "Ru", "Ru", "Ru", "Ru", "Ru", "Ru", "Ru", "Ru", "Ru", "Ru", "Ru", "Ru", "Ru", "Ru", "Ru", "Ru", "Ru", "Ru", "Ru", "Ru", "Ru", "Ru", "Ru", "Ru", "Ru", "Ru", "Ru", "Ru", "Ru", "Ru", "Ru", "Ru", "Ru", "Ru", "Ru", "Ru", "Ru", "Ru", "Ru", "Ru", "Ru", "Ru", "Ru", "Ru", "Ru", "Ru", "Ru", "Ru", "Ru", "Ru", "Ru", "Ru", "Ru", "Ru", "Ru", "Ru", "Ru", "Ru", "Ru", "Ru", "Ru", "Ru", "Ru", "Ru", "Ru", "Ru", "Ru", "Ru", "Ru", "Ru", "Ru", "Ru", "Ru", "Ru", "Ru", "Ru", "Ru", "Ru", "Ru", "Ru"], "cell": [[10.8148, 0.0, 0.0], [-5.4074, 9.365892, 0.0], [0.0, 0.0, 12.7848]], "positions": [[-0.0, -0.0, -0.0], [0.0, 1.560982, 2.1308], [-0.0, -0.0, 4.2616], [0.0, 1.560982, 6.3924], [-0.0, -0.0, 8.5232], [0.0, 1.560982, 10.654], [-1.35185, 2.341473, -0.0], [-1.35185, 3.902455, 2.1308], [-1.35185, 2.341473, 4.2616], [-1.35185, 3.902455, 6.3924], [-1.35185, 2.341473, 8.5232], [-1.35185, 3.902455, 10.654], [-2.7037, 4.682946, -0.0], [-2.7037, 6.243928, 2.1308], [-2.7037, 4.682946, 4.2616], [-2.7037, 6.243928, 6.3924], [-2.7037, 4.682946, 8.5232], [-2.7037, 6.243928, 10.654], [-4.05555, 7.024419, -0.0], [-4.05555, 8.585401, 2.1308], [-4.05555, 7.024419, 4.2616], [-4.05555, 8.585401, 6.3924], [-4.05555, 7.024419, 8.5232], [-4.05555, 8.585401, 10.654], [2.7037, -0.0, -0.0], [2.7037, 1.560982, 2.1308], [2.7037, -0.0, 4.2616], [2.7037, 1.560982, 6.3924], [2.7037, -0.0, 8.5232], [2.7037, 1.560982, 10.654], [1.35185, 2.341473, -0.0], [1.35185, 3.902455, 2.1308], [1.35185, 2.341473, 4.2616], [1.35185, 3.902455, 6.3924], [1.35185, 2.341473, 8.5232], [1.35185, 3.902455, 10.654], [-0.0, 4.682946, -0.0], [0.0, 6.243928, 2.1308], [-0.0, 4.682946, 4.2616], [0.0, 6.243928, 6.3924], [-0.0, 4.682946, 8.5232], [0.0, 6.243928, 10.654], [-1.35185, 7.024419, -0.0], [-1.35185, 8.585401, 2.1308], [-1.35185, 7.024419, 4.2616], [-1.35185, 8.585401, 6.3924], [-1.35185, 7.024419, 8.5232], [-1.35185, 8.585401, 10.654], [5.4074, -0.0, -0.0], [5.4074, 1.560982, 2.1308], [5.4074, -0.0, 4.2616], [5.4074, 1.560982, 6.3924], [5.4074, -0.0, 8.5232], [5.4074, 1.560982, 10.654], [4.05555, 2.341473, -0.0], [4.05555, 3.902455, 2.1308], [4.05555, 2.341473, 4.2616], [4.05555, 3.902455, 6.3924], [4.05555, 2.341473, 8.5232], [4.05555, 3.902455, 10.654], [2.7037, 4.682946, -0.0], [2.7037, 6.243928, 2.1308], [2.7037, 4.682946, 4.2616], [2.7037, 6.243928, 6.3924], [2.7037, 4.682946, 8.5232], [2.7037, 6.243928, 10.654], [1.35185, 7.024419, -0.0], [1.35185, 8.585401, 2.1308], [1.35185, 7.024419, 4.2616], [1.35185, 8.585401, 6.3924], [1.35185, 7.024419, 8.5232], [1.35185, 8.585401, 10.654], [8.1111, -0.0, -0.0], [8.1111, 1.560982, 2.1308], [8.1111, -0.0, 4.2616], [8.1111, 1.560982, 6.3924], [8.1111, -0.0, 8.5232], [8.1111, 1.560982, 10.654], [6.75925, 2.341473, -0.0], [6.75925, 3.902455, 2.1308], [6.75925, 2.341473, 4.2616], [6.75925, 3.902455, 6.3924], [6.75925, 2.341473, 8.5232], [6.75925, 3.902455, 10.654], [5.4074, 4.682946, -0.0], [5.4074, 6.243928, 2.1308], [5.4074, 4.682946, 4.2616], [5.4074, 6.243928, 6.3924], [5.4074, 4.682946, 8.5232], [5.4074, 6.243928, 10.654], [4.05555, 7.024419, -0.0], [4.05555, 8.585401, 2.1308], [4.05555, 7.024419, 4.2616], [4.05555, 8.585401, 6.3924], [4.05555, 7.024419, 8.5232], [4.05555, 8.585401, 10.654]]}}, {"cell": "grain with one Nb", "site": "in place of one Ru, 12 neighbours at 2.67–2.74 Å and the next at 3.77", "energy_from_the_grain_eV": 0.0, "k_mesh": [5, 5, 5], "energy_eV": -564180.9791850399, "stress_GPa": [[-1.1587, -0.0, -0.0], [-0.0, -1.1587, -0.0], [-0.0, -0.0, -1.293]], "total_site_moment_bohr_magnetons": 0.0, "start_made_by": "relaxation in the learned potential PET-OMat", "start_angstrom": {"symbols": ["Nb", "Ru", "Ru", "Ru", "Ru", "Ru", "Ru", "Ru", "Ru", "Ru", "Ru", "Ru", "Ru", "Ru", "Ru", "Ru", "Ru", "Ru", "Ru", "Ru", "Ru", "Ru", "Ru", "Ru", "Ru", "Ru", "Ru", "Ru", "Ru", "Ru", "Ru", "Ru", "Ru", "Ru", "Ru", "Ru", "Ru", "Ru", "Ru", "Ru", "Ru", "Ru", "Ru", "Ru", "Ru", "Ru", "Ru", "Ru", "Ru", "Ru", "Ru", "Ru", "Ru", "Ru", "Ru", "Ru", "Ru", "Ru", "Ru", "Ru", "Ru", "Ru", "Ru", "Ru", "Ru", "Ru", "Ru", "Ru", "Ru", "Ru", "Ru", "Ru", "Ru", "Ru", "Ru", "Ru", "Ru", "Ru", "Ru", "Ru", "Ru", "Ru", "Ru", "Ru", "Ru", "Ru", "Ru", "Ru", "Ru", "Ru", "Ru", "Ru", "Ru", "Ru", "Ru", "Ru"], "cell": [[10.8148, 0.0, 0.0], [-5.4074, 9.365892, 0.0], [0.0, 0.0, 12.7848]], "positions": [[0.000944, 0.003896, 0.004883], [0.000944, 1.589345, 2.163719], [0.000944, 0.003896, 4.255956], [0.000944, 1.560783, 6.397283], [0.000944, 0.003896, 8.53861], [0.000944, 1.589345, 10.630847], [-1.375674, 2.371509, 0.004883], [-1.351704, 3.90808, 2.143378], [-1.358038, 2.347428, 4.27846], [-1.351321, 3.909579, 6.397283], [-1.358038, 2.347428, 8.516106], [-1.351704, 3.90808, 10.651188], [-2.698489, 4.689306, 0.004883], [-2.701658, 6.246269, 2.143378], [-2.703496, 4.686415, 4.267752], [-2.700168, 6.245851, 6.397283], [-2.703496, 4.686415, 8.526815], [-2.701658, 6.246269, 10.651188], [-4.044353, 6.993795, 0.004883], [-4.033417, 8.577064, 2.163719], [-4.056389, 7.021109, 4.27846], [-4.058152, 8.591345, 6.397283], [-4.056389, 7.021109, 8.516106], [-4.033417, 8.577064, 10.630847], [2.739666, 0.012277, 0.004883], [2.701243, 1.562914, 2.135781], [2.709993, 0.009043, 4.27846], [2.705665, 1.565468, 6.397283], [2.709993, 0.009043, 8.516106], [2.701243, 1.562914, 10.658786], [1.377563, 2.371509, 0.004883], [1.353592, 3.90808, 2.143378], [1.359926, 2.347428, 4.27846], [1.353209, 3.909579, 6.397283], [1.359926, 2.347428, 8.516106], [1.353592, 3.90808, 10.651188], [0.000944, 4.682376, 0.004883], [0.000944, 6.247824, 2.134567], [0.000944, 4.688467, 4.268443], [0.000944, 6.247824, 6.397283], [0.000944, 4.688467, 8.526124], [0.000944, 6.247824, 10.659999], [-1.354774, 7.030549, 0.004883], [-1.34901, 8.589124, 2.143378], [-1.349498, 7.027503, 4.268443], [-1.347903, 8.588043, 6.397283], [-1.349498, 7.027503, 8.526124], [-1.34901, 8.589124, 10.651188], [5.408344, -0.001031, 0.004883], [5.408344, 1.564446, 2.135902], [5.408344, 0.004751, 4.267752], [5.408344, 1.566498, 6.397283], [5.408344, 0.004751, 8.526815], [5.408344, 1.564446, 10.658664], [4.055695, 2.344908, 0.004883], [4.056119, 3.906568, 2.135902], [4.056205, 2.345203, 4.265374], [4.057897, 3.905542, 6.397283], [4.056205, 2.345203, 8.529192], [4.056119, 3.906568, 10.658664], [2.700377, 4.689306, 0.004883], [2.703546, 6.246269, 2.143378], [2.705384, 4.686415, 4.267752], [2.702056, 6.245851, 6.397283], [2.705384, 4.686415, 8.526815], [2.703546, 6.246269, 10.651188], [1.356662, 7.030549, 0.004883], [1.350898, 8.589124, 2.143378], [1.351387, 7.027503, 4.268443], [1.349791, 8.588043, 6.397283], [1.351387, 7.027503, 8.526124], [1.350898, 8.589124, 10.651188], [8.077022, 0.012277, 0.004883], [8.115446, 1.562914, 2.135781], [8.106695, 0.009043, 4.27846], [8.111023, 1.565468, 6.397283], [8.106695, 0.009043, 8.516106], [8.115446, 1.562914, 10.658786], [6.760993, 2.344908, 0.004883], [6.760569, 3.906568, 2.135902], [6.760483, 2.345203, 4.265374], [6.758792, 3.905542, 6.397283], [6.760483, 2.345203, 8.529192], [6.760569, 3.906568, 10.658664], [5.408344, 4.687765, 0.004883], [5.408344, 6.251752, 2.135781], [5.408344, 4.687176, 4.265374], [5.408344, 6.246645, 6.397283], [5.408344, 4.687176, 8.529192], [5.408344, 6.251752, 10.658786], [4.046241, 6.993795, 0.004883], [4.035305, 8.577064, 2.163719], [4.058277, 7.021109, 4.27846], [4.060041, 8.591345, 6.397283], [4.058277, 7.021109, 8.516106], [4.035305, 8.577064, 10.630847]]}, "relaxed_by_dft_angstrom": {"symbols": ["Nb", "Ru", "Ru", "Ru", "Ru", "Ru", "Ru", "Ru", "Ru", "Ru", "Ru", "Ru", "Ru", "Ru", "Ru", "Ru", "Ru", "Ru", "Ru", "Ru", "Ru", "Ru", "Ru", "Ru", "Ru", "Ru", "Ru", "Ru", "Ru", "Ru", "Ru", "Ru", "Ru", "Ru", "Ru", "Ru", "Ru", "Ru", "Ru", "Ru", "Ru", "Ru", "Ru", "Ru", "Ru", "Ru", "Ru", "Ru", "Ru", "Ru", "Ru", "Ru", "Ru", "Ru", "Ru", "Ru", "Ru", "Ru", "Ru", "Ru", "Ru", "Ru", "Ru", "Ru", "Ru", "Ru", "Ru", "Ru", "Ru", "Ru", "Ru", "Ru", "Ru", "Ru", "Ru", "Ru", "Ru", "Ru", "Ru", "Ru", "Ru", "Ru", "Ru", "Ru", "Ru", "Ru", "Ru", "Ru", "Ru", "Ru", "Ru", "Ru", "Ru", "Ru", "Ru", "Ru"], "cell": [[10.8148, 0.0, 0.0], [-5.4074, 9.365892, 0.0], [0.0, 0.0, 12.7848]], "positions": [[0.000944, 0.003896, 0.004883], [0.000944, 1.586704, 2.160499], [0.000944, 0.003896, 4.260239], [0.000944, 1.565004, 6.397283], [0.000944, 0.003896, 8.534327], [0.000944, 1.586704, 10.634067], [-1.374453, 2.370583, 0.004883], [-1.35114, 3.906426, 2.143102], [-1.360779, 2.34593, 4.277588], [-1.3514, 3.91031, 6.397283], [-1.360779, 2.34593, 8.516978], [-1.35114, 3.906426, 10.651464], [-2.698406, 4.689354, 0.004883], [-2.702808, 6.247585, 2.143102], [-2.704119, 4.686055, 4.269376], [-2.699575, 6.245417, 6.397283], [-2.704119, 4.686055, 8.525191], [-2.702808, 6.247585, 10.651464], [-4.044544, 6.995316, 0.004883], [-4.035704, 8.578384, 2.160499], [-4.059057, 7.019485, 4.277588], [-4.054497, 8.589235, 6.397283], [-4.059057, 7.019485, 8.516978], [-4.035704, 8.578384, 10.634067], [2.738254, 0.011682, 0.004883], [2.699198, 1.561734, 2.135106], [2.710066, 0.012166, 4.277588], [2.704718, 1.564921, 6.397283], [2.710066, 0.012166, 8.516978], [2.699198, 1.561734, 10.659461], [1.376341, 2.370583, 0.004883], [1.353028, 3.906426, 2.143102], [1.362667, 2.34593, 4.277588], [1.353288, 3.91031, 6.397283], [1.362667, 2.34593, 8.516978], [1.353028, 3.906426, 10.651464], [0.000944, 4.681809, 0.004883], [0.000944, 6.247824, 2.135602], [0.000944, 4.688485, 4.267786], [0.000944, 6.247824, 6.397283], [0.000944, 4.688485, 8.52678], [0.000944, 6.247824, 10.658964], [-1.355265, 7.030832, 0.004883], [-1.350725, 8.589462, 2.143102], [-1.349483, 7.027494, 4.267786], [-1.347231, 8.587746, 6.397283], [-1.349483, 7.027494, 8.52678], [-1.350725, 8.589462, 10.651464], [5.408344, -0.001126, 0.004883], [5.408344, 1.564378, 2.135186], [5.408344, 0.005471, 4.269376], [5.408344, 1.56603, 6.397283], [5.408344, 0.005471, 8.525191], [5.408344, 1.564378, 10.65938], [4.052227, 2.342906, 0.004883], [4.056061, 3.906601, 2.135186], [4.056468, 2.345354, 4.264868], [4.057492, 3.905775, 6.397283], [4.056468, 2.345354, 8.529698], [4.056061, 3.906601, 10.65938], [2.700294, 4.689354, 0.004883], [2.704696, 6.247585, 2.143102], [2.706008, 4.686055, 4.269376], [2.701463, 6.245417, 6.397283], [2.706008, 4.686055, 8.525191], [2.704696, 6.247585, 10.651464], [1.357153, 7.030832, 0.004883], [1.352613, 8.589462, 2.143102], [1.351371, 7.027494, 4.267786], [1.349119, 8.587746, 6.397283], [1.351371, 7.027494, 8.52678], [1.352613, 8.589462, 10.651464], [8.078434, 0.011682, 0.004883], [8.11749, 1.561734, 2.135106], [8.106622, 0.012166, 4.277588], [8.11197, 1.564921, 6.397283], [8.106622, 0.012166, 8.516978], [8.11749, 1.561734, 10.659461], [6.764461, 2.342906, 0.004883], [6.760627, 3.906601, 2.135186], [6.76022, 2.345354, 4.264868], [6.759197, 3.905775, 6.397283], [6.76022, 2.345354, 8.529698], [6.760627, 3.906601, 10.65938], [5.408344, 4.69177, 0.004883], [5.408344, 6.254113, 2.135106], [5.408344, 4.686872, 4.264868], [5.408344, 6.247739, 6.397283], [5.408344, 4.686872, 8.529698], [5.408344, 6.254113, 10.659461], [4.046432, 6.995316, 0.004883], [4.037592, 8.578384, 2.160499], [4.060945, 7.019485, 4.277588], [4.056386, 8.589235, 6.397283], [4.060945, 7.019485, 8.516978], [4.037592, 8.578384, 10.634067]]}}, {"cell": "clean Σ7(21-30) tilt boundary", "k_mesh": [4, 5, 2], "energy_eV": -518367.3519199305, "stress_GPa": [[-1.9468, 0.0, -0.1943], [0.0, -1.3993, 0.0], [-0.1943, 0.0, 0.2941]], "total_site_moment_bohr_magnetons": 0.0, "start_made_by": "relaxation in the learned potential PET-OMat", "start_angstrom": {"symbols": ["Ru", "Ru", "Ru", "Ru", "Ru", "Ru", "Ru", "Ru", "Ru", "Ru", "Ru", "Ru", "Ru", "Ru", "Ru", "Ru", "Ru", "Ru", "Ru", "Ru", "Ru", "Ru", "Ru", "Ru", "Ru", "Ru", "Ru", "Ru", "Ru", "Ru", "Ru", "Ru", "Ru", "Ru", "Ru", "Ru", "Ru", "Ru", "Ru", "Ru", "Ru", "Ru", "Ru", "Ru", "Ru", "Ru", "Ru", "Ru", "Ru", "Ru", "Ru", "Ru", "Ru", "Ru", "Ru", "Ru", "Ru", "Ru", "Ru", "Ru", "Ru", "Ru", "Ru", "Ru", "Ru", "Ru", "Ru", "Ru", "Ru", "Ru", "Ru", "Ru", "Ru", "Ru", "Ru", "Ru", "Ru", "Ru", "Ru", "Ru", "Ru", "Ru", "Ru", "Ru", "Ru", "Ru", "Ru", "Ru"], "cell": [[8.5232, 0.0, 0.0], [0.0, 7.153318, 0.0], [1.70464, 0.0, 19.963102]], "positions": [[2.776011, 2.467743, 15.39918], [4.81435, 0.773659, 15.719902], [2.808859, 4.809463, 16.422258], [4.910156, 3.308868, 16.615351], [2.728512, 0.270566, 17.133561], [4.891483, 5.930057, 17.470215], [2.756211, 2.788362, 18.078582], [4.881137, 1.284975, 18.338855], [2.767071, 5.379304, 18.95498], [4.892705, 3.832356, 19.229319], [2.755168, 0.773532, 19.828741], [3.191268, 6.391709, 0.158224], [1.053731, 3.332886, 0.757645], [3.179365, 1.785938, 1.031984], [1.065299, 5.880266, 1.648109], [3.190225, 4.376879, 1.908382], [1.054953, 1.235184, 2.516749], [3.217925, 6.894676, 2.853404], [1.03628, 3.856374, 3.371614], [3.137577, 2.355778, 3.564706], [1.132086, 6.391582, 4.267062], [3.170425, 4.697498, 4.587784], [1.891945, 6.044402, 14.569336], [4.115206, 4.350318, 14.248614], [1.859097, 1.232805, 13.546257], [4.0194, 6.885527, 13.353165], [1.939445, 3.847225, 12.834955], [4.038073, 2.353398, 12.4983], [1.911745, 6.365021, 11.889934], [4.048419, 4.861634, 11.62966], [1.900885, 1.802645, 11.013536], [4.036851, 0.255697, 10.739197], [1.912788, 4.350191, 10.139775], [4.033648, 2.81505, 9.847189], [1.909585, 6.909545, 9.247768], [4.045551, 5.362597, 8.973429], [1.898017, 2.303607, 8.357304], [4.034691, 0.800221, 8.097031], [1.908363, 4.811843, 7.488664], [4.006992, 3.318017, 7.15201], [1.927036, 0.279715, 6.6338], [4.087339, 5.932437, 6.440707], [1.83123, 2.814923, 5.738351], [4.054491, 1.120839, 5.417629], [7.037611, 2.467743, 15.39918], [9.07595, 0.773659, 15.719902], [7.070459, 4.809463, 16.422258], [9.171756, 3.308868, 16.615351], [6.990112, 0.270566, 17.133561], [9.153083, 5.930057, 17.470215], [7.017811, 2.788362, 18.078582], [9.142737, 1.284975, 18.338855], [7.028671, 5.379304, 18.95498], [9.154305, 3.832356, 19.229319], [7.016768, 0.773532, 19.828741], [7.452868, 6.391709, 0.158224], [5.315331, 3.332886, 0.757645], [7.440965, 1.785938, 1.031984], [5.326899, 5.880266, 1.648109], [7.451825, 4.376879, 1.908382], [5.316553, 1.235184, 2.516749], [7.479525, 6.894676, 2.853404], [5.29788, 3.856374, 3.371614], [7.399177, 2.355778, 3.564706], [5.393686, 6.391582, 4.267062], [7.432025, 4.697498, 4.587784], [6.153545, 6.044402, 14.569336], [8.376806, 4.350318, 14.248614], [6.120697, 1.232805, 13.546257], [8.281, 6.885527, 13.353165], [6.201045, 3.847225, 12.834955], [8.299673, 2.353398, 12.4983], [6.173345, 6.365021, 11.889934], [8.310019, 4.861634, 11.62966], [6.162485, 1.802645, 11.013536], [8.298451, 0.255697, 10.739197], [6.174388, 4.350191, 10.139775], [8.295248, 2.81505, 9.847189], [6.171185, 6.909545, 9.247768], [8.307151, 5.362597, 8.973429], [6.159617, 2.303607, 8.357304], [8.296291, 0.800221, 8.097031], [6.169963, 4.811843, 7.488664], [8.268592, 3.318017, 7.15201], [6.188636, 0.279715, 6.6338], [8.348939, 5.932437, 6.440707], [6.09283, 2.814923, 5.738351], [8.316091, 1.120839, 5.417629]]}, "relaxed_by_dft_angstrom": {"symbols": ["Ru", "Ru", "Ru", "Ru", "Ru", "Ru", "Ru", "Ru", "Ru", "Ru", "Ru", "Ru", "Ru", "Ru", "Ru", "Ru", "Ru", "Ru", "Ru", "Ru", "Ru", "Ru", "Ru", "Ru", "Ru", "Ru", "Ru", "Ru", "Ru", "Ru", "Ru", "Ru", "Ru", "Ru", "Ru", "Ru", "Ru", "Ru", "Ru", "Ru", "Ru", "Ru", "Ru", "Ru", "Ru", "Ru", "Ru", "Ru", "Ru", "Ru", "Ru", "Ru", "Ru", "Ru", "Ru", "Ru", "Ru", "Ru", "Ru", "Ru", "Ru", "Ru", "Ru", "Ru", "Ru", "Ru", "Ru", "Ru", "Ru", "Ru", "Ru", "Ru", "Ru", "Ru", "Ru", "Ru", "Ru", "Ru", "Ru", "Ru", "Ru", "Ru", "Ru", "Ru", "Ru", "Ru", "Ru", "Ru"], "cell": [[8.5232, 0.0, 0.0], [0.0, 7.153318, 0.0], [1.70464, 0.0, 19.963102]], "positions": [[2.792939, 2.470579, 15.385663], [4.820038, 0.774963, 15.722525], [2.79721, 4.809615, 16.422747], [4.915034, 3.316141, 16.624051], [2.727698, 0.266132, 17.116726], [4.895806, 5.927528, 17.459346], [2.752251, 2.7919, 18.072593], [4.882865, 1.288611, 18.333454], [2.772863, 5.387952, 18.953972], [4.893718, 3.840813, 19.221853], [2.755332, 0.76991, 19.826138], [3.191104, 6.395331, 0.160826], [1.052719, 3.324428, 0.765111], [3.173573, 1.777289, 1.032992], [1.063571, 5.87663, 1.65351], [3.194185, 4.373341, 1.914371], [1.05063, 1.237713, 2.527618], [3.218738, 6.89911, 2.870238], [1.031402, 3.849101, 3.362913], [3.149226, 2.355627, 3.564217], [1.126398, 6.390279, 4.264439], [3.153497, 4.694662, 4.601301], [1.875017, 6.047238, 14.582852], [4.109518, 4.351622, 14.24599], [1.870746, 1.232956, 13.545768], [4.014522, 6.8928, 13.344464], [1.940258, 3.842791, 12.851789], [4.03375, 2.350869, 12.509169], [1.915705, 6.368559, 11.895922], [4.046691, 4.86527, 11.635061], [1.895093, 1.811293, 11.014543], [4.035839, 0.264154, 10.746662], [1.912624, 4.346569, 10.142377], [4.033812, 2.818672, 9.844587], [1.910598, 6.901087, 9.240302], [4.051343, 5.353948, 8.972421], [1.899745, 2.299971, 8.351903], [4.030731, 0.796682, 8.091042], [1.912686, 4.814372, 7.477795], [4.006178, 3.322451, 7.135175], [1.931914, 0.272442, 6.6425], [4.07569, 5.932286, 6.441196], [1.836918, 2.81362, 5.740974], [4.071419, 1.118003, 5.404112], [7.054539, 2.470579, 15.385663], [9.081638, 0.774963, 15.722525], [7.05881, 4.809615, 16.422747], [9.176634, 3.316141, 16.624051], [6.989298, 0.266132, 17.116726], [9.157406, 5.927528, 17.459346], [7.013851, 2.7919, 18.072593], [9.144465, 1.288611, 18.333454], [7.034463, 5.387952, 18.953972], [9.155318, 3.840813, 19.221853], [7.016932, 0.76991, 19.826138], [7.452704, 6.395331, 0.160826], [5.314319, 3.324428, 0.765111], [7.435173, 1.777289, 1.032992], [5.325171, 5.87663, 1.65351], [7.455785, 4.373341, 1.914371], [5.31223, 1.237713, 2.527618], [7.480338, 6.89911, 2.870238], [5.293002, 3.849101, 3.362913], [7.410826, 2.355627, 3.564217], [5.387998, 6.390279, 4.264439], [7.415097, 4.694662, 4.601301], [6.136617, 6.047238, 14.582852], [8.371118, 4.351622, 14.24599], [6.132346, 1.232956, 13.545768], [8.276122, 6.8928, 13.344464], [6.201858, 3.842791, 12.851789], [8.29535, 2.350869, 12.509169], [6.177305, 6.368559, 11.895922], [8.308291, 4.86527, 11.635061], [6.156693, 1.811293, 11.014543], [8.297439, 0.264154, 10.746662], [6.174224, 4.346569, 10.142377], [8.295412, 2.818672, 9.844587], [6.172198, 6.901087, 9.240302], [8.312943, 5.353948, 8.972421], [6.161345, 2.299971, 8.351903], [8.292331, 0.796682, 8.091042], [6.174286, 4.814372, 7.477795], [8.267778, 3.322451, 7.135175], [6.193514, 0.272442, 6.6425], [8.33729, 5.932286, 6.441196], [6.098518, 2.81362, 5.740974], [8.333019, 1.118003, 5.404112]]}}, {"cell": "Σ7(21-30) tilt boundary with one Nb", "site": "in place of one Ru, 0.2 Å from site 2, 10 neighbours at 2.57–2.93 Å and the next at 3.42", "energy_from_the_grain_eV": -0.391, "k_mesh": [4, 5, 2], "energy_eV": -517041.30575912225, "stress_GPa": [[-2.8055, -0.1566, 0.2538], [-0.1566, -2.2683, 0.4587], [0.2538, 0.4587, -0.671]], "total_site_moment_bohr_magnetons": 0.0, "start_made_by": "relaxation in the learned potential PET-OMat", "start_angstrom": {"symbols": ["Ru", "Ru", "Ru", "Ru", "Ru", "Ru", "Ru", "Ru", "Ru", "Ru", "Ru", "Ru", "Ru", "Ru", "Ru", "Ru", "Ru", "Ru", "Ru", "Ru", "Ru", "Ru", "Ru", "Ru", "Ru", "Ru", "Ru", "Ru", "Ru", "Ru", "Ru", "Ru", "Ru", "Ru", "Ru", "Ru", "Ru", "Ru", "Ru", "Ru", "Ru", "Ru", "Nb", "Ru", "Ru", "Ru", "Ru", "Ru", "Ru", "Ru", "Ru", "Ru", "Ru", "Ru", "Ru", "Ru", "Ru", "Ru", "Ru", "Ru", "Ru", "Ru", "Ru", "Ru", "Ru", "Ru", "Ru", "Ru", "Ru", "Ru", "Ru", "Ru", "Ru", "Ru", "Ru", "Ru", "Ru", "Ru", "Ru", "Ru", "Ru", "Ru", "Ru", "Ru", "Ru", "Ru", "Ru", "Ru"], "cell": [[8.5232, 0.0, 0.0], [0.0, 7.153318, 0.0], [1.70464, 0.0, 19.963102]], "positions": [[2.809201, 2.481745, 15.381171], [4.834207, 0.796269, 15.729962], [2.824378, 4.82837, 16.425453], [4.937286, 3.337915, 16.621022], [2.750446, 0.289496, 17.121363], [4.923322, 5.951979, 17.458519], [2.778622, 2.817363, 18.062011], [4.911788, 1.318212, 18.333069], [2.803311, 5.417018, 18.949595], [4.927397, 3.868363, 19.214055], [2.788119, 0.800933, 19.82249], [3.226418, 6.430967, 0.153232], [1.088527, 3.355808, 0.73974], [3.211235, 1.808154, 1.032891], [1.098565, 5.932347, 1.628469], [3.232393, 4.414918, 1.893461], [1.100164, 1.279005, 2.538651], [3.251273, 6.934542, 2.879925], [1.064687, 3.906496, 3.281287], [3.233588, 2.396903, 3.55555], [1.137227, 6.419116, 4.266286], [3.169694, 4.759039, 4.589149], [1.852593, 6.038901, 14.60019], [4.102518, 4.352339, 14.246158], [1.859531, 1.218747, 13.554602], [3.994274, 6.882477, 13.361079], [1.922502, 3.826546, 12.871298], [4.012452, 2.335042, 12.525606], [1.892471, 6.351469, 11.91658], [4.022173, 4.847426, 11.650194], [1.868964, 1.791754, 11.024532], [4.010145, 0.244302, 10.765179], [1.886682, 4.322863, 10.162177], [4.004762, 2.799183, 9.85969], [1.878991, 6.872975, 9.267819], [4.024362, 5.329537, 8.998802], [1.871054, 2.270038, 8.37434], [3.985683, 0.7757, 8.100653], [1.896102, 4.813767, 7.512708], [3.963808, 3.290338, 7.119682], [1.890893, 0.227089, 6.659154], [4.064282, 5.899693, 6.464434], [1.654144, 2.752548, 5.616407], [4.050246, 1.085671, 5.402638], [7.069499, 2.480357, 15.384067], [9.09602, 0.796288, 15.729234], [7.084896, 4.827299, 16.428164], [9.198006, 3.337759, 16.61946], [7.012599, 0.288126, 17.122198], [9.183966, 5.95147, 17.457421], [7.040829, 2.815994, 18.068101], [9.172288, 1.318131, 18.332884], [7.064031, 5.414595, 18.953608], [9.184638, 3.867152, 19.213799], [7.051002, 0.800367, 19.826142], [7.48197, 6.428763, 0.152509], [5.349739, 3.350602, 0.760843], [7.473344, 1.807303, 1.037908], [5.35994, 5.915182, 1.650474], [7.484489, 4.412005, 1.886145], [5.368976, 1.261602, 2.533899], [7.513742, 6.928099, 2.869828], [5.340154, 3.887711, 3.358228], [7.479733, 2.390588, 3.57599], [5.422512, 6.408184, 4.276805], [7.463491, 4.704214, 4.584801], [6.113715, 6.038991, 14.601972], [8.36156, 4.352836, 14.248116], [6.117636, 1.219843, 13.557604], [8.25561, 6.882835, 13.363475], [6.183784, 3.824341, 12.868194], [8.275083, 2.334037, 12.532555], [6.15415, 6.350348, 11.9182], [8.285354, 4.846346, 11.651761], [6.128362, 1.792163, 11.031304], [8.269733, 0.245567, 10.770698], [6.143952, 4.323144, 10.165338], [8.2647, 2.791532, 9.86981], [6.139617, 6.878711, 9.267961], [8.279983, 5.325899, 9.002437], [6.113983, 2.263192, 8.373989], [8.266681, 0.767479, 8.113562], [6.13481, 4.788718, 7.508296], [8.203696, 3.291428, 7.194825], [6.145975, 0.231395, 6.697577], [8.316113, 5.866075, 6.476031], [6.083027, 2.804075, 5.737887], [8.205029, 1.019234, 5.430258]]}, "relaxed_by_dft_angstrom": {"symbols": ["Ru", "Ru", "Ru", "Ru", "Ru", "Ru", "Ru", "Ru", "Ru", "Ru", "Ru", "Ru", "Ru", "Ru", "Ru", "Ru", "Ru", "Ru", "Ru", "Ru", "Ru", "Ru", "Ru", "Ru", "Ru", "Ru", "Ru", "Ru", "Ru", "Ru", "Ru", "Ru", "Ru", "Ru", "Ru", "Ru", "Ru", "Ru", "Ru", "Ru", "Ru", "Ru", "Nb", "Ru", "Ru", "Ru", "Ru", "Ru", "Ru", "Ru", "Ru", "Ru", "Ru", "Ru", "Ru", "Ru", "Ru", "Ru", "Ru", "Ru", "Ru", "Ru", "Ru", "Ru", "Ru", "Ru", "Ru", "Ru", "Ru", "Ru", "Ru", "Ru", "Ru", "Ru", "Ru", "Ru", "Ru", "Ru", "Ru", "Ru", "Ru", "Ru", "Ru", "Ru", "Ru", "Ru", "Ru", "Ru"], "cell": [[8.5232, 0.0, 0.0], [0.0, 7.153318, 0.0], [1.70464, 0.0, 19.963102]], "positions": [[2.801484, 2.480256, 15.385034], [4.832584, 0.792587, 15.729036], [2.825419, 4.827331, 16.426939], [4.931491, 3.333449, 16.62016], [2.745573, 0.284376, 17.121672], [4.917488, 5.947835, 17.459334], [2.774454, 2.814772, 18.064595], [4.906563, 1.312224, 18.332278], [2.79949, 5.412926, 18.952179], [4.921399, 3.863977, 19.218979], [2.780815, 0.79592, 19.822471], [3.221783, 6.423925, 0.156702], [1.086167, 3.34988, 0.745605], [3.201178, 1.805505, 1.035391], [1.0899, 5.91821, 1.633177], [3.226565, 4.40917, 1.903284], [1.089177, 1.269425, 2.532221], [3.240923, 6.925855, 2.871607], [1.04616, 3.898179, 3.291208], [3.218603, 2.383661, 3.559934], [1.134151, 6.415879, 4.26638], [3.149391, 4.757875, 4.611006], [1.858513, 6.039651, 14.59617], [4.104304, 4.352343, 14.246769], [1.859953, 1.220241, 13.552518], [4.001524, 6.883957, 13.360571], [1.928072, 3.829831, 12.872562], [4.017341, 2.338439, 12.526351], [1.898022, 6.353435, 11.914583], [4.02493, 4.853272, 11.646101], [1.874147, 1.796275, 11.025187], [4.017437, 0.249714, 10.763361], [1.892645, 4.325065, 10.153756], [4.010527, 2.804355, 9.854615], [1.889002, 6.884712, 9.258822], [4.027803, 5.338526, 8.995975], [1.877682, 2.272221, 8.374754], [3.99932, 0.780598, 8.095804], [1.909595, 4.826472, 7.493174], [3.973596, 3.295521, 7.136417], [1.898296, 0.246603, 6.643373], [4.081565, 5.908787, 6.461785], [1.657321, 2.751197, 5.614278], [4.069231, 1.098204, 5.398089], [7.063176, 2.48001, 15.389042], [9.095733, 0.794259, 15.727248], [7.084254, 4.826552, 16.430338], [9.191838, 3.334698, 16.619451], [7.008962, 0.284725, 17.121173], [9.17838, 5.946922, 17.456294], [7.035317, 2.812654, 18.07213], [9.167938, 1.312506, 18.331817], [7.059598, 5.411038, 18.956716], [9.179751, 3.862476, 19.215838], [7.043269, 0.796741, 19.825694], [7.478724, 6.421253, 0.153324], [5.345606, 3.345594, 0.767633], [7.464104, 1.80221, 1.036777], [5.350795, 5.906409, 1.653141], [7.473268, 4.404402, 1.890421], [5.358759, 1.252474, 2.52298], [7.504863, 6.921455, 2.866757], [5.327799, 3.883369, 3.369439], [7.464839, 2.376986, 3.569678], [5.419742, 6.404167, 4.272103], [7.45994, 4.693165, 4.593638], [6.121305, 6.039226, 14.59762], [8.363929, 4.353401, 14.249065], [6.118986, 1.222889, 13.558661], [8.261406, 6.884287, 13.361919], [6.18843, 3.829096, 12.868392], [8.278315, 2.338646, 12.531115], [6.160581, 6.352054, 11.914926], [8.290777, 4.851236, 11.647958], [6.13275, 1.797196, 11.033717], [8.278533, 0.253172, 10.77133], [6.150989, 4.329112, 10.160116], [8.272145, 2.796591, 9.866695], [6.150642, 6.882309, 9.268764], [8.292329, 5.330119, 8.995274], [6.118646, 2.267162, 8.373941], [8.27856, 0.775171, 8.108471], [6.141286, 4.789615, 7.511984], [8.223489, 3.297177, 7.194429], [6.151552, 0.242503, 6.696789], [8.324449, 5.874604, 6.473834], [6.08646, 2.817388, 5.747684], [8.195098, 1.033688, 5.437108]]}}, {"cell": "Σ7(21-30) tilt boundary with one Nb", "site": "in place of one Ru, 0.2 Å from site 3, 11 neighbours at 2.42–3.11 Å and the next at 3.43", "energy_from_the_grain_eV": -0.143, "k_mesh": [4, 5, 2], "energy_eV": -517041.04655091296, "stress_GPa": [[-2.9748, -0.0268, -0.6224], [-0.0268, -2.0888, 0.0865], [-0.6224, 0.0865, -1.1504]], "total_site_moment_bohr_magnetons": 0.0, "start_made_by": "relaxation in the learned potential PET-OMat", "start_angstrom": {"symbols": ["Ru", "Ru", "Ru", "Ru", "Ru", "Ru", "Ru", "Ru", "Ru", "Ru", "Ru", "Ru", "Ru", "Ru", "Ru", "Ru", "Ru", "Ru", "Ru", "Ru", "Ru", "Ru", "Ru", "Ru", "Ru", "Ru", "Ru", "Ru", "Ru", "Ru", "Ru", "Ru", "Ru", "Ru", "Ru", "Ru", "Ru", "Ru", "Ru", "Ru", "Ru", "Ru", "Ru", "Ru", "Ru", "Ru", "Ru", "Ru", "Ru", "Ru", "Ru", "Ru", "Ru", "Ru", "Ru", "Ru", "Ru", "Ru", "Ru", "Ru", "Ru", "Ru", "Ru", "Ru", "Ru", "Nb", "Ru", "Ru", "Ru", "Ru", "Ru", "Ru", "Ru", "Ru", "Ru", "Ru", "Ru", "Ru", "Ru", "Ru", "Ru", "Ru", "Ru", "Ru", "Ru", "Ru", "Ru", "Ru"], "cell": [[8.5232, 0.0, 0.0], [0.0, 7.153318, 0.0], [1.70464, 0.0, 19.963102]], "positions": [[2.785618, 2.476441, 15.389289], [4.809912, 0.778555, 15.718241], [2.785757, 4.806594, 16.424831], [4.903799, 3.313502, 16.623985], [2.714306, 0.266046, 17.11015], [4.881642, 5.92751, 17.450032], [2.737014, 2.787763, 18.069311], [4.865125, 1.284561, 18.328557], [2.753031, 5.388856, 18.947234], [4.873636, 3.843265, 19.211295], [2.734757, 0.766896, 19.81648], [3.169066, 6.388635, 0.157734], [1.033931, 3.324451, 0.754154], [3.148844, 1.779108, 1.018668], [1.030584, 5.863106, 1.654527], [3.16623, 4.366173, 1.903487], [1.026391, 1.244579, 2.51119], [3.180986, 6.895038, 2.818752], [1.009998, 3.839409, 3.363451], [3.120539, 2.339469, 3.574791], [1.130782, 6.411288, 4.262906], [3.139427, 4.696575, 4.585488], [1.885285, 6.054862, 14.590184], [4.119583, 4.355211, 14.259428], [1.88515, 1.233612, 13.552862], [4.027089, 6.894051, 13.35258], [1.955974, 3.845093, 12.871711], [4.049292, 2.353717, 12.523748], [1.934473, 6.370304, 11.907585], [4.064985, 4.865496, 11.650804], [1.917042, 1.813717, 11.030011], [4.05815, 0.265045, 10.758839], [1.939555, 4.347211, 10.166755], [4.058934, 2.820135, 9.861197], [1.933389, 6.90452, 9.257637], [4.077781, 5.358426, 8.989845], [1.933291, 2.305999, 8.374734], [4.062128, 0.796778, 8.109004], [1.956262, 4.811544, 7.522539], [4.038383, 3.326739, 7.145784], [1.972712, 0.305637, 6.661294], [4.081011, 5.936436, 6.43578], [1.831814, 2.841186, 5.76683], [4.078877, 1.154633, 5.426916], [7.048874, 2.47492, 15.387844], [9.074321, 0.779787, 15.718993], [7.045726, 4.805827, 16.424342], [9.166461, 3.315839, 16.62784], [6.974705, 0.265778, 17.107018], [9.14341, 5.928905, 17.447044], [6.995884, 2.786709, 18.066391], [9.127129, 1.285111, 18.324442], [7.015748, 5.387815, 18.944264], [9.136745, 3.83918, 19.216846], [6.995302, 0.768163, 19.813539], [7.43052, 6.391223, 0.153637], [5.287638, 3.327104, 0.746203], [7.412744, 1.784089, 1.011538], [5.306061, 5.85976, 1.656171], [7.43339, 4.360764, 1.891859], [5.278207, 1.245381, 2.495926], [7.452479, 6.922587, 2.832055], [5.251873, 3.833459, 3.338545], [7.378213, 2.315298, 3.563579], [5.310063, 6.425494, 4.232391], [7.347002, 4.816765, 4.673569], [6.145432, 6.05539, 14.589371], [8.379547, 4.356878, 14.261698], [6.144165, 1.234318, 13.552149], [8.288795, 6.894623, 13.355408], [6.216072, 3.845332, 12.866291], [8.312002, 2.354132, 12.528062], [6.194711, 6.369687, 11.908433], [8.328636, 4.866095, 11.656434], [6.1755, 1.81133, 11.030812], [8.317964, 0.268477, 10.766533], [6.192279, 4.343514, 10.168252], [8.316092, 2.821156, 9.870406], [6.19559, 6.897169, 9.25298], [8.332063, 5.345149, 9.016383], [6.183983, 2.2958, 8.368508], [8.315253, 0.813961, 8.118755], [6.197155, 4.819644, 7.493085], [8.295024, 3.33006, 7.191552], [6.21607, 0.244162, 6.649025], [8.424431, 5.964387, 6.529338], [6.146305, 2.776429, 5.751318], [8.356813, 1.127545, 5.426176]]}, "relaxed_by_dft_angstrom": {"symbols": ["Ru", "Ru", "Ru", "Ru", "Ru", "Ru", "Ru", "Ru", "Ru", "Ru", "Ru", "Ru", "Ru", "Ru", "Ru", "Ru", "Ru", "Ru", "Ru", "Ru", "Ru", "Ru", "Ru", "Ru", "Ru", "Ru", "Ru", "Ru", "Ru", "Ru", "Ru", "Ru", "Ru", "Ru", "Ru", "Ru", "Ru", "Ru", "Ru", "Ru", "Ru", "Ru", "Ru", "Ru", "Ru", "Ru", "Ru", "Ru", "Ru", "Ru", "Ru", "Ru", "Ru", "Ru", "Ru", "Ru", "Ru", "Ru", "Ru", "Ru", "Ru", "Ru", "Ru", "Ru", "Ru", "Nb", "Ru", "Ru", "Ru", "Ru", "Ru", "Ru", "Ru", "Ru", "Ru", "Ru", "Ru", "Ru", "Ru", "Ru", "Ru", "Ru", "Ru", "Ru", "Ru", "Ru", "Ru", "Ru"], "cell": [[8.5232, 0.0, 0.0], [0.0, 7.153318, 0.0], [1.70464, 0.0, 19.963102]], "positions": [[2.781962, 2.476502, 15.392958], [4.810056, 0.779866, 15.718284], [2.788001, 4.808007, 16.426791], [4.903324, 3.314234, 16.62279], [2.716437, 0.269755, 17.110382], [4.88302, 5.930756, 17.447826], [2.737906, 2.789098, 18.073832], [4.868164, 1.288884, 18.327155], [2.756701, 5.39242, 18.947713], [4.874579, 3.848299, 19.210224], [2.737135, 0.769688, 19.815875], [3.171563, 6.392462, 0.154912], [1.034085, 3.328772, 0.756335], [3.147874, 1.78623, 1.021274], [1.031699, 5.863091, 1.654298], [3.171231, 4.372089, 1.901031], [1.025748, 1.246929, 2.512659], [3.179749, 6.902414, 2.804377], [1.016459, 3.84316, 3.366128], [3.126517, 2.345197, 3.578502], [1.135338, 6.420133, 4.260319], [3.147363, 4.705721, 4.579566], [1.885655, 6.050529, 14.589247], [4.119912, 4.352993, 14.259854], [1.886816, 1.229185, 13.554234], [4.02717, 6.889535, 13.352954], [1.953152, 3.84339, 12.873286], [4.047932, 2.351786, 12.524961], [1.932323, 6.366016, 11.906373], [4.062374, 4.862257, 11.651301], [1.91152, 1.811018, 11.032289], [4.057515, 0.263335, 10.760803], [1.93783, 4.343405, 10.166703], [4.056332, 2.815163, 9.860285], [1.933272, 6.900873, 9.257039], [4.07382, 5.353837, 8.996345], [1.933153, 2.293572, 8.377095], [4.062064, 0.784641, 8.111919], [1.955312, 4.808543, 7.529472], [4.035066, 3.322122, 7.149265], [1.971034, 0.301175, 6.658081], [4.098556, 5.920777, 6.437908], [1.82588, 2.852766, 5.768069], [4.056433, 1.148606, 5.434738], [7.046399, 2.475136, 15.389328], [9.076239, 0.782224, 15.718473], [7.046285, 4.807003, 16.425148], [9.16612, 3.315901, 16.627311], [6.977157, 0.269748, 17.103634], [9.144234, 5.93202, 17.442057], [6.997669, 2.788569, 18.06875], [9.129076, 1.287924, 18.32491], [7.019574, 5.39283, 18.942859], [9.137642, 3.843945, 19.21539], [6.995467, 0.771228, 19.814694], [7.43486, 6.394823, 0.153979], [5.292778, 3.331473, 0.746768], [7.414875, 1.790703, 1.012907], [5.305941, 5.863188, 1.651025], [7.431964, 4.368117, 1.891042], [5.287647, 1.252533, 2.491039], [7.449725, 6.917913, 2.814879], [5.258148, 3.841127, 3.345005], [7.388369, 2.320135, 3.569805], [5.303749, 6.435891, 4.231737], [7.336003, 4.827274, 4.664862], [6.146542, 6.053056, 14.588171], [8.380229, 4.355299, 14.261184], [6.14302, 1.230375, 13.552096], [8.28819, 6.891463, 13.355845], [6.214434, 3.843854, 12.866747], [8.311443, 2.35102, 12.533599], [6.193394, 6.363555, 11.907933], [8.326233, 4.86468, 11.656587], [6.173284, 1.807086, 11.030811], [8.317964, 0.264123, 10.767597], [6.190864, 4.338153, 10.168491], [8.314358, 2.813751, 9.869363], [6.195694, 6.894452, 9.255954], [8.331348, 5.341364, 9.014087], [6.178526, 2.291452, 8.367409], [8.306218, 0.804411, 8.113052], [6.19074, 4.810138, 7.50379], [8.294907, 3.327312, 7.211548], [6.213311, 0.242889, 6.641343], [8.429522, 5.950171, 6.510711], [6.145009, 2.781922, 5.746237], [8.355733, 1.133907, 5.432013]]}}, {"cell": "Σ7(21-30) tilt boundary with one Nb", "site": "in place of one Ru, 0.1 Å from site 6, 12 neighbours at 2.56–3.02 Å and the next at 3.68", "energy_from_the_grain_eV": -0.082, "k_mesh": [4, 5, 2], "energy_eV": -517040.99545469746, "stress_GPa": [[-2.9258, 0.059, -0.1237], [0.059, -2.4929, 0.2774], [-0.1237, 0.2774, -0.7298]], "total_site_moment_bohr_magnetons": 0.0, "start_made_by": "relaxation in the learned potential PET-OMat", "start_angstrom": {"symbols": ["Ru", "Ru", "Ru", "Ru", "Ru", "Ru", "Ru", "Ru", "Ru", "Ru", "Ru", "Ru", "Ru", "Ru", "Ru", "Ru", "Ru", "Ru", "Ru", "Ru", "Ru", "Ru", "Ru", "Ru", "Ru", "Ru", "Ru", "Ru", "Ru", "Ru", "Ru", "Ru", "Ru", "Ru", "Ru", "Ru", "Ru", "Ru", "Ru", "Ru", "Ru", "Ru", "Ru", "Ru", "Ru", "Ru", "Ru", "Ru", "Ru", "Ru", "Ru", "Ru", "Ru", "Ru", "Ru", "Ru", "Ru", "Ru", "Ru", "Ru", "Ru", "Ru", "Ru", "Ru", "Ru", "Ru", "Ru", "Ru", "Ru", "Ru", "Nb", "Ru", "Ru", "Ru", "Ru", "Ru", "Ru", "Ru", "Ru", "Ru", "Ru", "Ru", "Ru", "Ru", "Ru", "Ru", "Ru", "Ru"], "cell": [[8.5232, 0.0, 0.0], [0.0, 7.153318, 0.0], [1.70464, 0.0, 19.963102]], "positions": [[2.776076, 2.459491, 15.398858], [4.806916, 0.782862, 15.731676], [2.778914, 4.799375, 16.443409], [4.904671, 3.305252, 16.626849], [2.719772, 0.254421, 17.128344], [4.887972, 5.917912, 17.465031], [2.747253, 2.779747, 18.090351], [4.874717, 1.276771, 18.346652], [2.766, 5.37863, 18.962828], [4.886498, 3.832016, 19.228845], [2.748766, 0.758875, 19.838412], [3.184528, 6.385512, 0.169572], [1.047066, 3.315869, 0.77498], [3.166971, 1.767473, 1.040818], [1.058023, 5.867867, 1.662321], [3.188791, 4.365163, 1.92162], [1.045126, 1.22926, 2.536055], [3.214439, 6.892048, 2.876033], [1.027082, 3.843317, 3.369999], [3.140504, 2.350015, 3.567], [1.124209, 6.384402, 4.269605], [3.151054, 4.691031, 4.607427], [1.892763, 6.079886, 14.590289], [4.053973, 4.392813, 14.279229], [1.873544, 1.246497, 13.545506], [4.029101, 6.905766, 13.343535], [1.948367, 3.853781, 12.825794], [4.015429, 2.345643, 12.508898], [1.92368, 6.390132, 11.895127], [4.036746, 4.889433, 11.623245], [1.901197, 1.824356, 10.997743], [4.039271, 0.280663, 10.741182], [1.918944, 4.355459, 10.125245], [4.040081, 2.834553, 9.845764], [1.914728, 6.91191, 9.234831], [4.054737, 5.365996, 8.964562], [1.904826, 2.312237, 8.349798], [4.036014, 0.809262, 8.088686], [1.916732, 4.826222, 7.467721], [4.009285, 3.334646, 7.131247], [1.93717, 0.281761, 6.639433], [4.076113, 5.945606, 6.438125], [1.839179, 2.816818, 5.743916], [4.079711, 1.127437, 5.402492], [7.074414, 2.435085, 15.415047], [9.081975, 0.76513, 15.736156], [7.040841, 4.781754, 16.430441], [9.175121, 3.304789, 16.659587], [6.984732, 0.251638, 17.139036], [9.146515, 5.913347, 17.468448], [7.004948, 2.775983, 18.089972], [9.139342, 1.27589, 18.348976], [7.026722, 5.375506, 18.958735], [9.147611, 3.830287, 19.238564], [7.010154, 0.758867, 19.838234], [7.445545, 6.384484, 0.1711], [5.306564, 3.315183, 0.77499], [7.428761, 1.767786, 1.042415], [5.319294, 5.867295, 1.660593], [7.450431, 4.365499, 1.924092], [5.306792, 1.229242, 2.536028], [7.475834, 6.891909, 2.877821], [5.28809, 3.842995, 3.368908], [7.402077, 2.350349, 3.567827], [5.384643, 6.384476, 4.268463], [7.411711, 4.691491, 4.608537], [6.165198, 6.105513, 14.623819], [8.436035, 4.364008, 14.295296], [6.134941, 1.249253, 13.548635], [8.287417, 6.894248, 13.345422], [6.218492, 3.896751, 12.980303], [8.325102, 2.344815, 12.500219], [6.183908, 6.402076, 11.889958], [8.331623, 4.884461, 11.624066], [6.15989, 1.827725, 10.998538], [8.30591, 0.279469, 10.742041], [6.176847, 4.354185, 10.113311], [8.297913, 2.833428, 9.845702], [6.176908, 6.913943, 9.238104], [8.318877, 5.364198, 8.966431], [6.166242, 2.315857, 8.349319], [8.296265, 0.809474, 8.088213], [6.179277, 4.829003, 7.472175], [8.271683, 3.334358, 7.130683], [6.198343, 0.282757, 6.635626], [8.337778, 5.945872, 6.439098], [6.098988, 2.817366, 5.743009], [8.342212, 1.127412, 5.402633]]}, "relaxed_by_dft_angstrom": {"symbols": ["Ru", "Ru", "Ru", "Ru", "Ru", "Ru", "Ru", "Ru", "Ru", "Ru", "Ru", "Ru", "Ru", "Ru", "Ru", "Ru", "Ru", "Ru", "Ru", "Ru", "Ru", "Ru", "Ru", "Ru", "Ru", "Ru", "Ru", "Ru", "Ru", "Ru", "Ru", "Ru", "Ru", "Ru", "Ru", "Ru", "Ru", "Ru", "Ru", "Ru", "Ru", "Ru", "Ru", "Ru", "Ru", "Ru", "Ru", "Ru", "Ru", "Ru", "Ru", "Ru", "Ru", "Ru", "Ru", "Ru", "Ru", "Ru", "Ru", "Ru", "Ru", "Ru", "Ru", "Ru", "Ru", "Ru", "Ru", "Ru", "Ru", "Ru", "Nb", "Ru", "Ru", "Ru", "Ru", "Ru", "Ru", "Ru", "Ru", "Ru", "Ru", "Ru", "Ru", "Ru", "Ru", "Ru", "Ru", "Ru"], "cell": [[8.5232, 0.0, 0.0], [0.0, 7.153318, 0.0], [1.70464, 0.0, 19.963102]], "positions": [[2.784158, 2.455315, 15.409114], [4.808852, 0.769732, 15.738247], [2.778423, 4.802312, 16.440202], [4.907344, 3.302711, 16.628967], [2.724568, 0.251601, 17.139352], [4.886901, 5.914686, 17.471528], [2.750007, 2.778451, 18.095565], [4.879099, 1.276838, 18.350809], [2.768416, 5.375999, 18.962463], [4.883886, 3.831126, 19.233264], [2.747767, 0.759915, 19.840271], [3.18548, 6.384059, 0.171126], [1.047003, 3.314646, 0.777657], [3.166694, 1.766767, 1.042725], [1.056876, 5.867525, 1.662075], [3.188147, 4.365099, 1.922026], [1.044631, 1.229692, 2.538544], [3.212478, 6.891563, 2.874966], [1.029566, 3.843862, 3.372416], [3.139642, 2.350205, 3.567614], [1.122298, 6.383214, 4.269423], [3.15454, 4.692311, 4.602057], [1.89478, 6.077524, 14.590426], [4.06887, 4.388511, 14.275036], [1.869146, 1.261767, 13.556622], [4.037423, 6.902289, 13.348766], [1.942871, 3.860512, 12.814739], [4.014058, 2.344777, 12.496445], [1.923423, 6.391873, 11.901629], [4.033858, 4.893433, 11.61858], [1.899322, 1.825607, 10.996346], [4.039453, 0.284313, 10.742586], [1.919868, 4.355057, 10.125276], [4.040123, 2.834753, 9.845072], [1.913314, 6.908925, 9.235318], [4.058598, 5.363277, 8.961406], [1.905686, 2.310202, 8.347313], [4.036026, 0.809377, 8.090278], [1.916058, 4.82471, 7.462638], [4.010669, 3.336999, 7.13072], [1.93703, 0.28253, 6.641897], [4.078166, 5.945598, 6.437004], [1.840557, 2.815666, 5.743155], [4.077291, 1.127339, 5.404306], [7.071247, 2.4236, 15.426364], [9.080819, 0.760089, 15.742272], [7.040363, 4.78387, 16.430642], [9.174619, 3.30215, 16.658168], [6.988213, 0.248469, 17.148395], [9.142928, 5.915916, 17.474091], [7.003917, 2.776653, 18.097341], [9.141047, 1.280171, 18.349817], [7.029432, 5.373211, 18.964216], [9.146829, 3.829631, 19.239846], [7.009773, 0.756872, 19.838891], [7.44626, 6.384435, 0.172813], [5.307563, 3.31563, 0.777257], [7.42726, 1.7679, 1.044234], [5.3182, 5.864865, 1.663742], [7.451359, 4.366579, 1.925446], [5.307649, 1.228849, 2.541361], [7.474077, 6.8918, 2.87748], [5.288965, 3.840991, 3.371414], [7.40311, 2.351596, 3.568336], [5.382059, 6.380916, 4.269561], [7.413133, 4.694344, 4.605362], [6.181025, 6.097351, 14.606038], [8.412115, 4.362971, 14.292139], [6.129608, 1.257114, 13.555711], [8.288002, 6.902261, 13.343095], [6.199583, 3.901565, 12.936049], [8.325332, 2.348924, 12.483411], [6.182373, 6.408654, 11.888041], [8.329662, 4.890285, 11.625628], [6.160574, 1.82856, 10.996365], [8.305018, 0.281115, 10.741451], [6.178556, 4.356905, 10.109792], [8.296443, 2.835295, 9.846152], [6.176039, 6.911603, 9.236387], [8.318385, 5.361443, 8.963246], [6.166756, 2.318547, 8.351725], [8.294473, 0.810112, 8.088507], [6.180538, 4.829223, 7.462984], [8.273005, 3.336899, 7.127615], [6.19708, 0.28464, 6.63346], [8.34177, 5.946561, 6.439041], [6.099447, 2.814391, 5.742241], [8.340939, 1.127717, 5.403528]]}}, {"cell": "clean (11-22) twin boundary", "k_mesh": [5, 5, 2], "energy_eV": -471251.61963105586, "stress_GPa": [[1.8758, 0.0, -0.0], [0.0, 1.0378, 0.0626], [-0.0, 0.0626, -0.0302]], "total_site_moment_bohr_magnetons": 0.0, "start_made_by": "relaxation in the learned potential PET-OMat", "start_angstrom": {"symbols": ["Ru", "Ru", "Ru", "Ru", "Ru", "Ru", "Ru", "Ru", "Ru", "Ru", "Ru", "Ru", "Ru", "Ru", "Ru", "Ru", "Ru", "Ru", "Ru", "Ru", "Ru", "Ru", "Ru", "Ru", "Ru", "Ru", "Ru", "Ru", "Ru", "Ru", "Ru", "Ru", "Ru", "Ru", "Ru", "Ru", "Ru", "Ru", "Ru", "Ru", "Ru", "Ru", "Ru", "Ru", "Ru", "Ru", "Ru", "Ru", "Ru", "Ru", "Ru", "Ru", "Ru", "Ru", "Ru", "Ru", "Ru", "Ru", "Ru", "Ru", "Ru", "Ru", "Ru", "Ru", "Ru", "Ru", "Ru", "Ru", "Ru", "Ru", "Ru", "Ru", "Ru", "Ru", "Ru", "Ru", "Ru", "Ru", "Ru", "Ru"], "cell": [[4.682946, 5.046903, -0.0], [-4.682946, 5.046903, -0.0], [0.0, -1.429956, 23.09771]], "positions": [[1.936356, 5.600171, 18.012226], [-1.932537, 3.076719, 18.012226], [-0.398132, -0.16113, 19.093845], [0.40195, 2.362321, 19.093845], [1.94678, 4.169196, 20.263036], [-1.942961, 1.645745, 20.263036], [-0.384989, 3.447389, 21.38852], [0.388808, 0.923937, 21.38852], [-2.73082, 2.715819, 22.542495], [2.734638, 5.239271, 22.542495], [-0.389347, 8.474634, 0.574299], [0.393165, 5.951182, 0.574299], [1.956483, 2.696162, 1.728274], [-1.952665, 5.219613, 1.728274], [-0.394693, 7.021257, 2.853759], [-4.284434, 4.497806, 2.853759], [-2.739604, 6.30468, 4.02295], [2.743423, 3.781229, 4.02295], [-0.405117, 5.590282, 5.104569], [0.408935, 8.113734, 5.104569], [-0.401537, 6.307587, 16.762403], [0.405355, 3.784136, 16.762403], [1.936608, 5.595296, 15.511534], [2.750156, 3.071845, 15.511534], [-0.398147, 4.881123, 14.43096], [0.401965, 2.357672, 14.43096], [1.9464, 4.161735, 13.259635], [-1.942581, 1.638284, 13.259635], [-0.386938, 3.440941, 12.138965], [0.390757, 5.964393, 12.138965], [1.954535, 2.702609, 10.977829], [2.73223, 5.22606, 10.977829], [-0.395073, 1.981815, 9.85716], [0.398891, 4.505266, 9.85716], [1.943326, 6.30933, 8.685835], [2.743438, 3.785878, 8.685835], [-0.404865, 5.595157, 7.605261], [0.408683, 3.071705, 7.605261], [1.939936, 4.882866, 6.354392], [-1.936118, 7.406317, 6.354392], [-2.74659, 5.600171, 18.012226], [2.750408, 3.076719, 18.012226], [-0.398132, 4.885773, 19.093845], [0.40195, 7.409224, 19.093845], [-2.736166, 4.169196, 20.263036], [-1.942961, 6.692647, 20.263036], [4.297956, 3.447389, 21.38852], [0.388808, 5.97084, 21.38852], [1.952126, 2.715819, 22.542495], [-1.948308, 5.239271, 22.542495], [-0.389347, 3.427731, 0.574299], [0.393165, 0.904279, 0.574299], [1.956483, 7.743064, 1.728274], [2.730281, 5.219613, 1.728274], [-0.394693, 1.974354, 2.853759], [0.398511, 4.497806, 2.853759], [1.943341, 6.30468, 4.02295], [-1.939523, 3.781229, 4.02295], [-0.405117, 0.54338, 5.104569], [0.408935, 3.066831, 5.104569], [-0.401537, 1.260684, 16.762403], [-4.277591, 3.784136, 16.762403], [-2.746338, 5.595296, 15.511534], [-1.93279, 3.071845, 15.511534], [-0.398147, -0.16578, 14.43096], [0.401965, 7.404574, 14.43096], [-2.736546, 4.161735, 13.259635], [-1.942581, 6.685187, 13.259635], [-0.386938, 8.487844, 12.138965], [0.390757, 0.91749, 12.138965], [-2.728411, 2.702609, 10.977829], [-1.950716, 5.22606, 10.977829], [-0.395073, 7.028718, 9.85716], [-4.284054, 4.505266, 9.85716], [-2.73962, 6.30933, 8.685835], [-1.939508, 3.785878, 8.685835], [-0.404865, 0.548254, 7.605261], [0.408683, 8.118608, 7.605261], [-2.743009, 4.882866, 6.354392], [-1.936118, 2.359414, 6.354392]]}, "relaxed_by_dft_angstrom": {"symbols": ["Ru", "Ru", "Ru", "Ru", "Ru", "Ru", "Ru", "Ru", "Ru", "Ru", "Ru", "Ru", "Ru", "Ru", "Ru", "Ru", "Ru", "Ru", "Ru", "Ru", "Ru", "Ru", "Ru", "Ru", "Ru", "Ru", "Ru", "Ru", "Ru", "Ru", "Ru", "Ru", "Ru", "Ru", "Ru", "Ru", "Ru", "Ru", "Ru", "Ru", "Ru", "Ru", "Ru", "Ru", "Ru", "Ru", "Ru", "Ru", "Ru", "Ru", "Ru", "Ru", "Ru", "Ru", "Ru", "Ru", "Ru", "Ru", "Ru", "Ru", "Ru", "Ru", "Ru", "Ru", "Ru", "Ru", "Ru", "Ru", "Ru", "Ru", "Ru", "Ru", "Ru", "Ru", "Ru", "Ru", "Ru", "Ru", "Ru", "Ru"], "cell": [[4.682946, 5.046903, 0.0], [-4.682946, 5.046903, 0.0], [0.0, -1.429956, 23.09771]], "positions": [[1.939258, 5.599033, 18.01309], [-1.93544, 3.075581, 18.01309], [-0.406529, -0.155664, 19.085657], [0.410347, 2.367787, 19.085657], [1.948109, 4.169616, 20.267463], [-1.94429, 1.646165, 20.267463], [-0.388038, 3.449269, 21.385978], [0.391856, 0.925818, 21.385978], [-2.73107, 2.711311, 22.546359], [2.734889, 5.234763, 22.546359], [-0.389597, 8.479142, 0.570435], [0.393416, 5.95569, 0.570435], [1.953435, 2.694281, 1.730817], [-1.949617, 5.217732, 1.730817], [-0.393364, 7.020837, 2.849332], [-4.285763, 4.497385, 2.849332], [-2.748002, 6.299214, 4.031138], [2.75182, 3.775763, 4.031138], [-0.402215, 5.59142, 5.103704], [0.406033, 8.114872, 5.103704], [-0.407131, 6.328487, 16.761617], [0.41095, 3.805036, 16.761617], [1.941139, 5.592477, 15.512982], [2.745625, 3.069026, 15.512982], [-0.407214, 4.881771, 14.439165], [0.411032, 2.35832, 14.439165], [1.949992, 4.158378, 13.253565], [-1.946174, 1.634926, 13.253565], [-0.389799, 3.446224, 12.144681], [0.393618, 5.969675, 12.144681], [1.951674, 2.697327, 10.972114], [2.735091, 5.220778, 10.972114], [-0.391481, 1.985172, 9.86323], [0.395299, 4.508624, 9.86323], [1.934259, 6.308682, 8.67763], [2.752505, 3.78523, 8.67763], [-0.400334, 5.597976, 7.603812], [0.404152, 3.074524, 7.603812], [1.934342, 4.861966, 6.355178], [-1.930523, 7.385417, 6.355178], [-2.743688, 5.599033, 18.01309], [2.747506, 3.075581, 18.01309], [-0.406529, 4.891239, 19.085657], [0.410347, 7.41469, 19.085657], [-2.734837, 4.169616, 20.267463], [-1.94429, 6.693068, 20.267463], [4.294908, 3.449269, 21.385978], [0.391856, 5.972721, 21.385978], [1.951876, 2.711311, 22.546359], [-1.948057, 5.234763, 22.546359], [-0.389597, 3.432239, 0.570435], [0.393416, 0.908787, 0.570435], [1.953435, 7.741184, 1.730817], [2.733329, 5.217732, 1.730817], [-0.393364, 1.973934, 2.849332], [0.397183, 4.497385, 2.849332], [1.934944, 6.299214, 4.031138], [-1.931126, 3.775763, 4.031138], [-0.402215, 0.544517, 5.103704], [0.406033, 3.067969, 5.103704], [-0.407131, 1.281584, 16.761617], [-4.271996, 3.805036, 16.761617], [-2.741807, 5.592477, 15.512982], [-1.937321, 3.069026, 15.512982], [-0.407214, -0.165132, 14.439165], [0.411032, 7.405223, 14.439165], [-2.732954, 4.158378, 13.253565], [-1.946174, 6.681829, 13.253565], [-0.389799, 8.493127, 12.144681], [0.393618, 0.922772, 12.144681], [-2.731272, 2.697327, 10.972114], [-1.947855, 5.220778, 10.972114], [-0.391481, 7.032075, 9.86323], [-4.287647, 4.508624, 9.86323], [-2.748687, 6.308682, 8.67763], [-1.930441, 3.78523, 8.67763], [-0.400334, 0.551073, 7.603812], [0.404152, 8.121427, 7.603812], [-2.748604, 4.861966, 6.355178], [-1.930523, 2.338514, 6.355178]]}}, {"cell": "(11-22) twin boundary with one Nb", "site": "in place of one Ru, 0.0 Å from site 3, with like sites only 2.65 Å apart, 12 neighbours at 2.67–2.79 Å and the next at 3.76", "energy_from_the_grain_eV": -0.254, "k_mesh": [5, 5, 2], "energy_eV": -469925.4391613529, "stress_GPa": [[0.8046, -0.175, 0.008], [-0.175, -0.412, 0.0793], [0.008, 0.0793, -0.9961]], "total_site_moment_bohr_magnetons": 0.0, "start_made_by": "relaxation in the learned potential PET-OMat", "start_angstrom": {"symbols": ["Ru", "Ru", "Ru", "Ru", "Ru", "Ru", "Ru", "Ru", "Ru", "Ru", "Ru", "Ru", "Ru", "Ru", "Ru", "Ru", "Ru", "Ru", "Ru", "Ru", "Ru", "Ru", "Ru", "Ru", "Ru", "Ru", "Ru", "Ru", "Ru", "Ru", "Ru", "Ru", "Ru", "Ru", "Ru", "Ru", "Ru", "Ru", "Ru", "Ru", "Ru", "Ru", "Ru", "Ru", "Ru", "Ru", "Ru", "Ru", "Ru", "Ru", "Ru", "Ru", "Ru", "Ru", "Ru", "Ru", "Ru", "Ru", "Ru", "Ru", "Ru", "Nb", "Ru", "Ru", "Ru", "Ru", "Ru", "Ru", "Ru", "Ru", "Ru", "Ru", "Ru", "Ru", "Ru", "Ru", "Ru", "Ru", "Ru", "Ru"], "cell": [[4.682946, 5.046903, 0.0], [-4.682946, 5.046903, 0.0], [0.0, -1.429956, 23.09771]], "positions": [[1.949774, 5.6059, 18.022261], [-1.910599, 3.081658, 18.035893], [-0.413725, -0.150966, 19.116368], [0.416543, 2.353809, 19.106656], [1.951566, 4.176688, 20.284842], [-1.942657, 1.657665, 20.2856], [-0.386095, 3.450244, 21.40637], [0.397611, 0.931428, 21.412051], [-2.729306, 2.714166, 22.562381], [2.741094, 5.238931, 22.562283], [-0.387583, 8.482287, 0.587242], [0.397262, 5.960338, 0.581285], [1.956246, 2.697564, 1.742869], [-1.945956, 5.221323, 1.741772], [-0.389715, 7.023145, 2.858311], [-4.282283, 4.499967, 2.858954], [-2.744533, 6.301936, 4.037991], [2.755221, 3.778753, 4.038397], [-0.397845, 5.593964, 5.108527], [0.408728, 8.117173, 5.108737], [-0.432095, 6.284523, 16.766776], [0.427191, 3.803762, 16.765969], [1.952025, 5.598415, 15.513556], [2.715471, 3.072197, 15.509041], [-0.397842, 4.881609, 14.426747], [0.41638, 2.342331, 14.427102], [1.95304, 4.164085, 13.24591], [-1.945273, 1.644594, 13.244941], [-0.388083, 3.445858, 12.133963], [0.3941, 5.965523, 12.130865], [1.955049, 2.700815, 10.96941], [2.741175, 5.223617, 10.96649], [-0.387642, 1.98793, 9.857347], [0.39848, 4.51152, 9.862461], [1.937688, 6.311557, 8.677012], [2.755075, 3.787507, 8.67615], [-0.396258, 5.599433, 7.605112], [0.407863, 3.076056, 7.602697], [1.938055, 4.863884, 6.357426], [-1.927233, 7.386268, 6.357912], [-2.723478, 5.61329, 18.037497], [2.719331, 3.080469, 18.026911], [-0.397016, 4.892644, 19.108172], [0.417345, 7.400988, 19.12628], [-2.729781, 4.174733, 20.271518], [-1.941484, 6.703338, 20.288427], [4.299813, 3.453596, 21.408677], [0.39257, 5.970507, 21.409832], [1.955619, 2.715571, 22.558487], [-1.946143, 5.236499, 22.560366], [-0.3856, 3.43617, 0.586024], [0.396821, 0.911186, 0.584731], [1.957083, 7.745298, 1.741587], [2.735632, 5.221084, 1.741852], [-0.390518, 1.976552, 2.859118], [0.401034, 4.499178, 2.859844], [1.938199, 6.302031, 4.03849], [-1.927965, 3.778886, 4.038596], [-0.397879, 0.546937, 5.108504], [0.408672, 3.0701, 5.108539], [-0.402379, 1.317825, 16.76675], [-4.248142, 3.766291, 16.764954], [-2.721847, 5.60609, 15.49858], [-1.913748, 3.073688, 15.500032], [-0.414411, -0.162171, 14.418989], [0.417103, 7.389179, 14.408084], [-2.728389, 4.162033, 13.259695], [-1.943782, 6.690152, 13.241778], [-0.384975, 8.496278, 12.131528], [0.399092, 0.926596, 12.128594], [-2.73008, 2.699256, 10.965909], [-1.946119, 5.220876, 10.968368], [-0.389574, 7.034039, 9.856011], [-4.284695, 4.509179, 9.859128], [-2.746013, 6.310903, 8.675563], [-1.926638, 3.787491, 8.676565], [-0.396879, 0.55294, 7.604419], [0.407513, 8.12337, 7.603468], [-2.74473, 4.863935, 6.358011], [-1.927581, 2.339677, 6.35801]]}, "relaxed_by_dft_angstrom": {"symbols": ["Ru", "Ru", "Ru", "Ru", "Ru", "Ru", "Ru", "Ru", "Ru", "Ru", "Ru", "Ru", "Ru", "Ru", "Ru", "Ru", "Ru", "Ru", "Ru", "Ru", "Ru", "Ru", "Ru", "Ru", "Ru", "Ru", "Ru", "Ru", "Ru", "Ru", "Ru", "Ru", "Ru", "Ru", "Ru", "Ru", "Ru", "Ru", "Ru", "Ru", "Ru", "Ru", "Ru", "Ru", "Ru", "Ru", "Ru", "Ru", "Ru", "Ru", "Ru", "Ru", "Ru", "Ru", "Ru", "Ru", "Ru", "Ru", "Ru", "Ru", "Ru", "Nb", "Ru", "Ru", "Ru", "Ru", "Ru", "Ru", "Ru", "Ru", "Ru", "Ru", "Ru", "Ru", "Ru", "Ru", "Ru", "Ru", "Ru", "Ru"], "cell": [[4.682946, 5.046903, 0.0], [-4.682946, 5.046903, 0.0], [0.0, -1.429956, 23.09771]], "positions": [[1.950178, 5.608234, 18.0148], [-1.914666, 3.080941, 18.036648], [-0.406775, -0.15581, 19.10685], [0.418187, 2.347544, 19.101873], [1.952326, 4.1763, 20.280181], [-1.945613, 1.655191, 20.281357], [-0.387034, 3.44527, 21.403778], [0.3997, 0.928119, 21.4083], [-2.728775, 2.716385, 22.559939], [2.739014, 5.238149, 22.559196], [-0.387797, 8.479357, 0.585431], [0.398222, 5.959455, 0.58014], [1.955657, 2.697402, 1.74146], [-1.94656, 5.222838, 1.739967], [-0.389105, 7.024789, 2.858106], [-4.283271, 4.500977, 2.857711], [-2.745357, 6.300135, 4.036676], [2.75456, 3.778074, 4.037945], [-0.399358, 5.59358, 5.110735], [0.408777, 8.117893, 5.109128], [-0.429747, 6.287814, 16.766742], [0.416223, 3.816863, 16.765601], [1.953246, 5.602595, 15.521015], [2.716725, 3.082616, 15.510934], [-0.395598, 4.883119, 14.430596], [0.419437, 2.339431, 14.431701], [1.954721, 4.16514, 13.249718], [-1.946499, 1.644016, 13.248859], [-0.388991, 3.44083, 12.136527], [0.39518, 5.959327, 12.136547], [1.956215, 2.699986, 10.974491], [2.739683, 5.224458, 10.969113], [-0.387706, 1.98879, 9.858661], [0.399669, 4.512684, 9.864824], [1.937135, 6.309808, 8.679372], [2.75629, 3.788292, 8.677682], [-0.396945, 5.598687, 7.606133], [0.407254, 3.075048, 7.603781], [1.937845, 4.864313, 6.358984], [-1.928329, 7.38794, 6.358627], [-2.722587, 5.615101, 18.037103], [2.717316, 3.088398, 18.024029], [-0.39592, 4.892022, 19.1043], [0.415732, 7.399564, 19.125636], [-2.729785, 4.168208, 20.268461], [-1.94398, 6.701148, 20.281887], [4.29962, 3.452654, 21.406537], [0.393427, 5.96423, 21.403827], [1.955777, 2.713438, 22.553851], [-1.947433, 5.2378, 22.558642], [-0.385886, 3.435788, 0.585217], [0.396935, 0.908223, 0.585117], [1.955919, 7.744456, 1.739084], [2.736071, 5.221504, 1.741362], [-0.390642, 1.976675, 2.858117], [0.399533, 4.498102, 2.860072], [1.936604, 6.301837, 4.038151], [-1.927031, 3.778849, 4.039058], [-0.39906, 0.547067, 5.109109], [0.40896, 3.069573, 5.108917], [-0.393515, 1.329352, 16.765772], [-4.252009, 3.767636, 16.766598], [-2.720983, 5.610555, 15.497612], [-1.91654, 3.075266, 15.498821], [-0.40645, -0.164041, 14.428649], [0.417207, 7.39043, 14.409453], [-2.727628, 4.157047, 13.261989], [-1.94409, 6.690033, 13.247906], [-0.384169, 8.495808, 12.13297], [0.400989, 0.924548, 12.131207], [-2.72907, 2.703066, 10.968113], [-1.946689, 5.224329, 10.969765], [-0.388626, 7.031812, 9.858779], [-4.28442, 4.50834, 9.858321], [-2.746564, 6.310667, 8.676564], [-1.928234, 3.788197, 8.678575], [-0.397483, 0.552408, 7.603615], [0.407128, 8.121876, 7.604953], [-2.744869, 4.86415, 6.359194], [-1.928776, 2.341451, 6.356098]]}}, {"cell": "(11-22) twin boundary with one Nb", "site": "in place of one Ru, 0.1 Å from site 1, with like sites only 2.50 Å apart, 11 neighbours at 2.51–2.81 Å and the next at 3.57", "energy_from_the_grain_eV": -0.074, "k_mesh": [5, 5, 2], "energy_eV": -469925.2576464061, "stress_GPa": [[0.7356, -0.0335, -0.2388], [-0.0335, -0.2128, 0.0819], [-0.2388, 0.0819, -1.1558]], "total_site_moment_bohr_magnetons": 0.0, "start_made_by": "relaxation in the learned potential PET-OMat", "start_angstrom": {"symbols": ["Ru", "Ru", "Ru", "Ru", "Ru", "Ru", "Ru", "Ru", "Ru", "Ru", "Ru", "Ru", "Ru", "Ru", "Ru", "Ru", "Ru", "Ru", "Ru", "Ru", "Ru", "Ru", "Ru", "Ru", "Ru", "Ru", "Ru", "Ru", "Ru", "Ru", "Ru", "Ru", "Ru", "Ru", "Ru", "Ru", "Ru", "Ru", "Ru", "Ru", "Ru", "Ru", "Ru", "Ru", "Ru", "Ru", "Ru", "Ru", "Ru", "Ru", "Ru", "Ru", "Ru", "Ru", "Ru", "Ru", "Ru", "Ru", "Ru", "Ru", "Ru", "Ru", "Ru", "Ru", "Ru", "Ru", "Ru", "Ru", "Ru", "Ru", "Ru", "Ru", "Ru", "Ru", "Ru", "Ru", "Nb", "Ru", "Ru", "Ru"], "cell": [[4.682946, 5.046903, 0.0], [-4.682946, 5.046903, 0.0], [0.0, -1.429956, 23.09771]], "positions": [[1.94211, 5.601165, 18.020434], [-1.931468, 3.077922, 18.019796], [-0.403991, -0.152675, 19.091091], [0.41295, 2.369824, 19.090118], [1.948804, 4.171763, 20.270393], [-1.943211, 1.648921, 20.270082], [-0.389122, 3.452768, 21.386585], [0.390665, 0.928725, 21.386873], [-2.73221, 2.713054, 22.543846], [2.733066, 5.236389, 22.545297], [-0.394361, 8.480592, 0.565036], [0.389928, 5.957626, 0.569941], [1.946342, 2.697998, 1.726517], [-1.95456, 5.221295, 1.726776], [-0.398818, 7.024524, 2.848445], [-4.284833, 4.491649, 2.827236], [-2.756008, 6.298718, 4.028122], [2.73049, 3.767419, 4.02026], [-0.407661, 5.601837, 5.100872], [0.394486, 8.135408, 5.113351], [-0.400954, 6.330982, 16.773002], [0.416502, 3.806297, 16.769985], [1.949895, 5.592658, 15.523967], [2.754584, 3.069861, 15.524715], [-0.398021, 4.881636, 14.448955], [0.421182, 2.359244, 14.456515], [1.96221, 4.160622, 13.267651], [-1.933126, 1.635524, 13.269352], [-0.373644, 3.45161, 12.166499], [0.406968, 5.972767, 12.163146], [1.966414, 2.692151, 10.990839], [2.751917, 5.222122, 10.977783], [-0.388339, 2.006334, 9.902419], [0.407883, 4.517084, 9.890736], [1.943583, 6.312196, 8.711642], [2.748379, 3.776129, 8.694575], [-0.400639, 5.598054, 7.616145], [0.417215, 3.107527, 7.620137], [1.906521, 4.857903, 6.316255], [-1.933596, 7.393708, 6.368307], [-2.740401, 5.601484, 18.020617], [2.751488, 3.078415, 18.020272], [-0.403978, 4.894038, 19.091233], [0.412719, 7.416574, 19.08998], [-2.734576, 4.171912, 20.270477], [-1.943726, 6.695366, 20.270595], [4.293789, 3.451169, 21.38587], [0.39164, 5.974968, 21.38659], [1.948842, 2.713824, 22.545346], [-1.950323, 5.236836, 22.545137], [-0.392198, 3.434567, 0.569138], [0.390765, 0.909834, 0.562862], [1.946917, 7.743621, 1.723455], [2.726287, 5.219592, 1.724841], [-0.395281, 1.982829, 2.829629], [0.389961, 4.499165, 2.850057], [1.922034, 6.302516, 4.029699], [-1.936716, 3.777361, 4.013709], [-0.424084, 0.536874, 5.042102], [0.383536, 3.0549, 5.113105], [-0.401063, 1.283241, 16.771913], [-4.265754, 3.806417, 16.771256], [-2.731579, 5.593322, 15.523883], [-1.928879, 3.069174, 15.523287], [-0.397058, -0.163595, 14.45246], [0.420044, 7.404767, 14.45542], [-2.724534, 4.158886, 13.270161], [-1.935127, 6.682474, 13.264418], [-0.38152, 8.49257, 12.170089], [0.404265, 0.922635, 12.165445], [-2.71645, 2.691501, 10.988727], [-1.931717, 5.216354, 10.993004], [-0.379645, 7.047969, 9.878453], [-4.268444, 4.504097, 9.893807], [-2.697008, 6.307416, 8.705585], [-1.922359, 3.78458, 8.68653], [-0.354561, 0.559608, 7.557675], [0.443154, 8.082177, 7.618283], [-2.716849, 4.864423, 6.348738], [-1.952239, 2.350953, 6.336013]]}, "relaxed_by_dft_angstrom": {"symbols": ["Ru", "Ru", "Ru", "Ru", "Ru", "Ru", "Ru", "Ru", "Ru", "Ru", "Ru", "Ru", "Ru", "Ru", "Ru", "Ru", "Ru", "Ru", "Ru", "Ru", "Ru", "Ru", "Ru", "Ru", "Ru", "Ru", "Ru", "Ru", "Ru", "Ru", "Ru", "Ru", "Ru", "Ru", "Ru", "Ru", "Ru", "Ru", "Ru", "Ru", "Ru", "Ru", "Ru", "Ru", "Ru", "Ru", "Ru", "Ru", "Ru", "Ru", "Ru", "Ru", "Ru", "Ru", "Ru", "Ru", "Ru", "Ru", "Ru", "Ru", "Ru", "Ru", "Ru", "Ru", "Ru", "Ru", "Ru", "Ru", "Ru", "Ru", "Ru", "Ru", "Ru", "Ru", "Ru", "Ru", "Nb", "Ru", "Ru", "Ru"], "cell": [[4.682946, 5.046903, 0.0], [-4.682946, 5.046903, 0.0], [0.0, -1.429956, 23.09771]], "positions": [[1.941639, 5.600582, 18.018751], [-1.933187, 3.076743, 18.019862], [-0.404918, -0.153511, 19.090937], [0.413706, 2.369934, 19.09011], [1.949823, 4.170387, 20.270791], [-1.945331, 1.647952, 20.270451], [-0.388908, 3.451831, 21.384584], [0.390174, 0.926988, 21.3871], [-2.732632, 2.713504, 22.545089], [2.732789, 5.235648, 22.545409], [-0.394038, 8.479783, 0.56275], [0.389434, 5.958377, 0.570429], [1.944863, 2.697605, 1.727122], [-1.954205, 5.221156, 1.727056], [-0.398754, 7.026617, 2.845421], [-4.283289, 4.493406, 2.828463], [-2.753648, 6.301025, 4.031169], [2.727745, 3.764896, 4.016674], [-0.406632, 5.596727, 5.096985], [0.391882, 8.129607, 5.117846], [-0.400401, 6.331063, 16.773787], [0.414104, 3.805639, 16.76998], [1.950079, 5.592446, 15.525066], [2.755976, 3.070102, 15.524362], [-0.399138, 4.881474, 14.447949], [0.421453, 2.36295, 14.456191], [1.961565, 4.159184, 13.268886], [-1.932506, 1.635481, 13.26939], [-0.372293, 3.455369, 12.163239], [0.407105, 5.974466, 12.16263], [1.967539, 2.69401, 10.994033], [2.753103, 5.228195, 10.976267], [-0.387671, 2.002858, 9.904068], [0.414147, 4.516753, 9.888773], [1.946169, 6.310774, 8.712064], [2.749581, 3.772414, 8.700261], [-0.397112, 5.592266, 7.6034], [0.421789, 3.106535, 7.624414], [1.918389, 4.860669, 6.317489], [-1.923598, 7.393405, 6.372498], [-2.74025, 5.601019, 18.018544], [2.750009, 3.077788, 18.019554], [-0.405596, 4.892061, 19.091469], [0.412103, 7.415101, 19.090456], [-2.73494, 4.170463, 20.270427], [-1.945656, 6.693766, 20.270026], [4.293553, 3.450225, 21.38567], [0.392376, 5.973476, 21.386115], [1.947958, 2.712264, 22.545578], [-1.950345, 5.235227, 22.544572], [-0.3906, 3.431449, 0.568947], [0.39023, 0.908594, 0.564715], [1.943825, 7.745617, 1.722798], [2.728281, 5.219583, 1.730004], [-0.394983, 1.981749, 2.831722], [0.390915, 4.501034, 2.84989], [1.92016, 6.302648, 4.034238], [-1.940213, 3.77347, 4.009703], [-0.42902, 0.534117, 5.046646], [0.381734, 3.059637, 5.122565], [-0.401445, 1.282515, 16.771276], [-4.2662, 3.805573, 16.772155], [-2.733033, 5.594132, 15.523697], [-1.928094, 3.070908, 15.52174], [-0.397817, -0.159927, 14.454928], [0.419468, 7.406579, 14.458199], [-2.723653, 4.15971, 13.270095], [-1.935192, 6.683709, 13.262498], [-0.381619, 8.489777, 12.169028], [0.402949, 0.918165, 12.167272], [-2.714939, 2.69183, 10.984215], [-1.93503, 5.219433, 10.993997], [-0.381246, 7.049855, 9.875021], [-4.274732, 4.511029, 9.886389], [-2.68955, 6.307646, 8.709348], [-1.916374, 3.787233, 8.67565], [-0.357201, 0.557722, 7.557138], [0.44337, 8.079682, 7.625516], [-2.731033, 4.873924, 6.343366], [-1.956056, 2.360057, 6.336639]]}}, {"cell": "(11-22) twin boundary with one Nb", "site": "in place of one Ru, 0.0 Å from site 2, with like sites only 2.65 Å apart, 12 neighbours at 2.64–2.77 Å and the next at 3.73", "energy_from_the_grain_eV": -0.031, "k_mesh": [5, 5, 2], "energy_eV": -469925.2143788464, "stress_GPa": [[0.6886, 0.0252, -0.0357], [0.0252, -0.2951, 0.0865], [-0.0357, 0.0865, -1.183]], "total_site_moment_bohr_magnetons": 0.0, "start_made_by": "relaxation in the learned potential PET-OMat", "start_angstrom": {"symbols": ["Ru", "Ru", "Ru", "Ru", "Ru", "Ru", "Ru", "Ru", "Ru", "Ru", "Ru", "Ru", "Ru", "Ru", "Ru", "Ru", "Ru", "Ru", "Ru", "Ru", "Ru", "Ru", "Ru", "Ru", "Ru", "Ru", "Ru", "Ru", "Ru", "Ru", "Ru", "Ru", "Ru", "Ru", "Ru", "Ru", "Ru", "Ru", "Ru", "Ru", "Ru", "Ru", "Ru", "Ru", "Ru", "Ru", "Ru", "Ru", "Ru", "Ru", "Ru", "Ru", "Ru", "Ru", "Ru", "Ru", "Ru", "Ru", "Ru", "Ru", "Ru", "Ru", "Ru", "Ru", "Nb", "Ru", "Ru", "Ru", "Ru", "Ru", "Ru", "Ru", "Ru", "Ru", "Ru", "Ru", "Ru", "Ru", "Ru", "Ru"], "cell": [[4.682946, 5.046903, 0.0], [-4.682946, 5.046903, 0.0], [0.0, -1.429956, 23.09771]], "positions": [[1.949626, 5.607429, 18.024781], [-1.926972, 3.090418, 18.031073], [-0.39881, -0.145993, 19.108055], [0.417438, 2.379956, 19.110649], [1.953843, 4.179339, 20.282435], [-1.937587, 1.658439, 20.281229], [-0.382142, 3.458351, 21.401471], [0.397212, 0.933622, 21.401501], [-2.725257, 2.719563, 22.557012], [2.740613, 5.242901, 22.55744], [-0.383877, 8.485884, 0.580016], [0.399281, 5.962297, 0.581133], [1.95841, 2.701047, 1.73813], [-1.944571, 5.224423, 1.737982], [-0.388722, 7.027221, 2.853972], [-4.280657, 4.503363, 2.853415], [-2.743491, 6.304442, 4.034175], [2.756308, 3.781122, 4.033853], [-0.396262, 5.597197, 5.103409], [0.41026, 8.119969, 5.103335], [-0.409238, 6.336176, 16.772096], [0.403975, 3.809109, 16.781458], [1.919743, 5.595788, 15.54098], [2.712376, 3.033439, 15.540145], [-0.411237, 4.877523, 14.437685], [0.423478, 2.384661, 14.440348], [1.942002, 4.143683, 13.23264], [-1.970937, 1.644628, 13.23748], [-0.391082, 3.426903, 12.141759], [0.390862, 5.959416, 12.13291], [1.95972, 2.703268, 10.962782], [2.739294, 5.218721, 10.974112], [-0.393555, 1.985285, 9.844137], [0.399409, 4.502906, 9.856033], [1.938541, 6.306686, 8.671735], [2.757631, 3.783925, 8.671196], [-0.396497, 5.595088, 7.602353], [0.408308, 3.073756, 7.597763], [1.938462, 4.863992, 6.353383], [-1.926457, 7.386388, 6.354954], [-2.745323, 5.612503, 18.029995], [2.763646, 3.089688, 18.031793], [-0.401253, 4.897196, 19.108379], [0.413701, 7.416548, 19.107671], [-2.73055, 4.17947, 20.282083], [-1.938009, 6.702076, 20.282344], [4.299602, 3.456768, 21.403611], [0.398084, 5.981788, 21.399444], [1.957173, 2.719604, 22.558214], [-1.942535, 5.243005, 22.5576], [-0.384447, 3.439321, 0.580768], [0.399173, 0.915984, 0.580214], [1.958586, 7.747767, 1.738424], [2.738703, 5.224265, 1.7383], [-0.388353, 1.980024, 2.85404], [0.402153, 4.50372, 2.853826], [1.939789, 6.304548, 4.034006], [-1.926146, 3.781342, 4.034341], [-0.396332, 0.549323, 5.102716], [0.409523, 3.073021, 5.10366], [-0.406727, 1.29649, 16.816703], [-4.251385, 3.787128, 16.812024], [-2.706385, 5.56469, 15.529546], [-1.936488, 3.054796, 15.509236], [-0.404939, -0.178006, 14.462151], [0.412822, 7.370176, 14.441537], [-2.708042, 4.158569, 13.241526], [-1.948295, 6.675334, 13.258685], [-0.397851, 8.47278, 12.113354], [0.405208, 0.926799, 12.111043], [-2.72993, 2.699657, 10.957331], [-1.943608, 5.22039, 10.961412], [-0.3864, 7.024431, 9.848896], [-4.285931, 4.507045, 9.851461], [-2.747322, 6.308094, 8.669418], [-1.927669, 3.784539, 8.675268], [-0.39618, 0.548534, 7.598777], [0.408845, 8.119621, 7.595627], [-2.743214, 4.863714, 6.353983], [-1.926239, 2.339074, 6.353127]]}, "relaxed_by_dft_angstrom": {"symbols": ["Ru", "Ru", "Ru", "Ru", "Ru", "Ru", "Ru", "Ru", "Ru", "Ru", "Ru", "Ru", "Ru", "Ru", "Ru", "Ru", "Ru", "Ru", "Ru", "Ru", "Ru", "Ru", "Ru", "Ru", "Ru", "Ru", "Ru", "Ru", "Ru", "Ru", "Ru", "Ru", "Ru", "Ru", "Ru", "Ru", "Ru", "Ru", "Ru", "Ru", "Ru", "Ru", "Ru", "Ru", "Ru", "Ru", "Ru", "Ru", "Ru", "Ru", "Ru", "Ru", "Ru", "Ru", "Ru", "Ru", "Ru", "Ru", "Ru", "Ru", "Ru", "Ru", "Ru", "Ru", "Nb", "Ru", "Ru", "Ru", "Ru", "Ru", "Ru", "Ru", "Ru", "Ru", "Ru", "Ru", "Ru", "Ru", "Ru", "Ru"], "cell": [[4.682946, 5.046903, 0.0], [-4.682946, 5.046903, 0.0], [0.0, -1.429956, 23.09771]], "positions": [[1.957343, 5.600688, 18.029167], [-1.92731, 3.084947, 18.031139], [-0.398692, -0.151962, 19.105418], [0.418053, 2.374387, 19.102987], [1.954114, 4.169877, 20.280671], [-1.938479, 1.649156, 20.28382], [-0.381572, 3.454864, 21.399524], [0.399584, 0.927906, 21.399002], [-2.724527, 2.715697, 22.556109], [2.74011, 5.24013, 22.557579], [-0.384126, 8.483173, 0.578193], [0.399101, 5.959721, 0.580413], [1.958253, 2.699802, 1.737928], [-1.943908, 5.22263, 1.737854], [-0.387317, 7.026283, 2.854339], [-4.281086, 4.502521, 2.853177], [-2.743913, 6.303358, 4.034584], [2.75725, 3.779398, 4.032302], [-0.396062, 5.596794, 5.104862], [0.410182, 8.119889, 5.104317], [-0.406682, 6.342383, 16.772348], [0.40654, 3.812455, 16.778443], [1.912927, 5.612813, 15.547229], [2.722979, 3.053084, 15.529885], [-0.41747, 4.873368, 14.438779], [0.421299, 2.379769, 14.437904], [1.94733, 4.149224, 13.233947], [-1.963351, 1.648109, 13.243639], [-0.390228, 3.423445, 12.142891], [0.393544, 5.962049, 12.135899], [1.960699, 2.711879, 10.969019], [2.737875, 5.220416, 10.978378], [-0.397355, 1.989331, 9.844522], [0.397924, 4.503331, 9.856815], [1.936579, 6.309985, 8.671742], [2.757112, 3.787631, 8.670232], [-0.401025, 5.595457, 7.604925], [0.407839, 3.075969, 7.597618], [1.93842, 4.865592, 6.352772], [-1.927279, 7.388563, 6.355532], [-2.74377, 5.601585, 18.024636], [2.759915, 3.080726, 18.027964], [-0.400487, 4.890858, 19.110237], [0.415017, 7.411505, 19.105638], [-2.729582, 4.173162, 20.284095], [-1.93886, 6.693515, 20.279009], [4.299226, 3.452721, 21.401456], [0.400439, 5.977837, 21.397197], [1.957528, 2.716316, 22.557229], [-1.943002, 5.240097, 22.557446], [-0.384477, 3.436039, 0.579461], [0.399432, 0.912999, 0.579271], [1.958596, 7.746073, 1.738479], [2.738539, 5.221943, 1.738817], [-0.387584, 1.978779, 2.853208], [0.401414, 4.503335, 2.854162], [1.939196, 6.30357, 4.034859], [-1.925492, 3.780331, 4.034271], [-0.398453, 0.547751, 5.10231], [0.409524, 3.072054, 5.104104], [-0.402646, 1.299273, 16.808958], [-4.260034, 3.788913, 16.802208], [-2.701708, 5.578699, 15.532155], [-1.937474, 3.063909, 15.519412], [-0.39515, -0.166102, 14.455019], [0.409358, 7.369679, 14.43826], [-2.712914, 4.167058, 13.249588], [-1.948245, 6.679188, 13.260251], [-0.39792, 8.478284, 12.11637], [0.399035, 0.92635, 12.115019], [-2.729338, 2.705004, 10.957294], [-1.94784, 5.226128, 10.966783], [-0.386753, 7.020788, 9.850413], [-4.287778, 4.513394, 9.850909], [-2.746583, 6.307188, 8.66913], [-1.927443, 3.782362, 8.679989], [-0.396536, 0.548993, 7.597209], [0.405744, 8.121554, 7.595686], [-2.743156, 4.866141, 6.355458], [-1.927513, 2.342038, 6.353683]]}}, {"cell": "clean Σ7(0001) twist boundary", "k_mesh": [5, 5, 1], "energy_eV": -494812.4085025816, "stress_GPa": [[0.6578, 0.0154, 0.0758], [0.0154, 0.58, 0.4806], [0.0758, 0.4806, -0.583]], "total_site_moment_bohr_magnetons": 0.0, "start_made_by": "relaxation in the learned potential PET-OMat", "start_angstrom": {"symbols": ["Ru", "Ru", "Ru", "Ru", "Ru", "Ru", "Ru", "Ru", "Ru", "Ru", "Ru", "Ru", "Ru", "Ru", "Ru", "Ru", "Ru", "Ru", "Ru", "Ru", "Ru", "Ru", "Ru", "Ru", "Ru", "Ru", "Ru", "Ru", "Ru", "Ru", "Ru", "Ru", "Ru", "Ru", "Ru", "Ru", "Ru", "Ru", "Ru", "Ru", "Ru", "Ru", "Ru", "Ru", "Ru", "Ru", "Ru", "Ru", "Ru", "Ru", "Ru", "Ru", "Ru", "Ru", "Ru", "Ru", "Ru", "Ru", "Ru", "Ru", "Ru", "Ru", "Ru", "Ru", "Ru", "Ru", "Ru", "Ru", "Ru", "Ru", "Ru", "Ru", "Ru", "Ru", "Ru", "Ru", "Ru", "Ru", "Ru", "Ru", "Ru", "Ru", "Ru", "Ru"], "cell": [[6.75925, 2.341473, 0.0], [1.35185, 7.024419, 0.0], [0.225308, 2.809767, 25.827049]], "positions": [[0.902868, 3.211576, 22.634739], [6.273424, 4.771866, 20.570507], [2.272997, 5.568204, 22.641307], [0.995891, 4.755861, 20.528429], [3.634771, 7.895809, 22.659712], [2.262351, 7.191777, 20.583], [4.953037, 10.230827, 22.644286], [3.587868, 9.466134, 20.482817], [4.951775, 5.563034, 22.679891], [3.578474, 4.743721, 20.551294], [6.321469, 7.865378, 22.657082], [4.992962, 7.099325, 20.512741], [7.659033, 10.244788, 22.645814], [6.302421, 9.418321, 20.603267], [0.686711, 0.401295, 1.081702], [7.665914, 11.79725, 24.779835], [2.037118, 2.747386, 1.080806], [0.915997, 4.772589, 24.774962], [3.38613, 5.085299, 1.077103], [2.259016, 7.119687, 24.779676], [4.741876, 7.427949, 1.081066], [3.609691, 9.457248, 24.762253], [4.742724, 2.742212, 1.099537], [3.611227, 4.769961, 24.778631], [6.094287, 5.078427, 1.082655], [4.96678, 7.113478, 24.78574], [7.437415, 7.425723, 1.085965], [6.316775, 9.451075, 24.780367], [2.073836, 7.429092, 5.292091], [7.447708, 8.988986, 3.225661], [2.058842, 2.777042, 5.256673], [0.695641, 1.953935, 3.215358], [3.355308, 5.101786, 5.345286], [2.030174, 4.332796, 3.208727], [4.771797, 7.448068, 5.310386], [3.399852, 6.637977, 3.18046], [4.764372, 2.740607, 5.386003], [3.401707, 1.964692, 3.215275], [6.095573, 5.000514, 5.281654], [4.718445, 4.304192, 3.206577], [7.356886, 7.44464, 5.325313], [6.078654, 6.628881, 3.219114], [1.527866, 5.028132, 16.110754], [6.664718, 7.181141, 18.223745], [4.035603, 4.066397, 16.116173], [2.498455, 3.848061, 18.25843], [7.931295, 10.066205, 16.132493], [6.378504, 9.893301, 18.171444], [3.668701, 6.715937, 16.137154], [2.118374, 6.446765, 18.192878], [6.184978, 5.710265, 16.138042], [4.672639, 5.524188, 18.300774], [3.288831, 9.412189, 16.096887], [0.430285, 2.116533, 18.216664], [5.777623, 8.407314, 16.131516], [4.251338, 8.155354, 18.227038], [1.547048, 5.052375, 11.862162], [6.749485, 7.171768, 13.999498], [4.0543, 4.053639, 11.860983], [2.508498, 3.827598, 13.985798], [7.913766, 10.072383, 11.869683], [6.371462, 9.851587, 13.999765], [3.662779, 6.722991, 11.852136], [2.12053, 6.497933, 13.99763], [6.176185, 5.726581, 11.863688], [4.634583, 5.501326, 14.008517], [1.924368, 2.37216, 11.861516], [0.383234, 2.151433, 13.992624], [5.788143, 8.395804, 11.874574], [4.242523, 8.169536, 14.001038], [1.635983, 5.043784, 7.643166], [6.769664, 7.19568, 9.746989], [4.04586, 4.058929, 7.639888], [2.518893, 3.815795, 9.731402], [7.87046, 10.105978, 7.635613], [5.010824, 2.811502, 9.765272], [3.630803, 6.701983, 7.554616], [2.112703, 6.516207, 9.725546], [6.170389, 5.782035, 7.66414], [4.627182, 5.50647, 9.725727], [1.912656, 2.330351, 7.690208], [0.361871, 2.15711, 9.729363], [5.796156, 8.373907, 7.608014], [4.259148, 8.157594, 9.742872]]}, "relaxed_by_dft_angstrom": {"symbols": ["Ru", "Ru", "Ru", "Ru", "Ru", "Ru", "Ru", "Ru", "Ru", "Ru", "Ru", "Ru", "Ru", "Ru", "Ru", "Ru", "Ru", "Ru", "Ru", "Ru", "Ru", "Ru", "Ru", "Ru", "Ru", "Ru", "Ru", "Ru", "Ru", "Ru", "Ru", "Ru", "Ru", "Ru", "Ru", "Ru", "Ru", "Ru", "Ru", "Ru", "Ru", "Ru", "Ru", "Ru", "Ru", "Ru", "Ru", "Ru", "Ru", "Ru", "Ru", "Ru", "Ru", "Ru", "Ru", "Ru", "Ru", "Ru", "Ru", "Ru", "Ru", "Ru", "Ru", "Ru", "Ru", "Ru", "Ru", "Ru", "Ru", "Ru", "Ru", "Ru", "Ru", "Ru", "Ru", "Ru", "Ru", "Ru", "Ru", "Ru", "Ru", "Ru", "Ru", "Ru"], "cell": [[6.75925, 2.341473, 0.0], [1.35185, 7.024419, 0.0], [0.225308, 2.809767, 25.827049]], "positions": [[0.908792, 3.205476, 22.630252], [6.289533, 4.764894, 20.567296], [2.272858, 5.557547, 22.635755], [0.986373, 4.737231, 20.539075], [3.629604, 7.889319, 22.662644], [2.272736, 7.161603, 20.574546], [4.957556, 10.221301, 22.638516], [3.597254, 9.46409, 20.501941], [4.958827, 5.553173, 22.67764], [3.583399, 4.739599, 20.54551], [6.322589, 7.866634, 22.65319], [4.987436, 7.086538, 20.51908], [7.662405, 10.235023, 22.640287], [6.300674, 9.409823, 20.586335], [0.688528, 0.401273, 1.095444], [7.66629, 11.79822, 24.766783], [2.039298, 2.750667, 1.087625], [0.918363, 4.769259, 24.771678], [3.388663, 5.08893, 1.098839], [2.262864, 7.117142, 24.771539], [4.740085, 7.43395, 1.097937], [3.609862, 9.453592, 24.751876], [4.745325, 2.746498, 1.110454], [3.615456, 4.765013, 24.762643], [6.093595, 5.081548, 1.091955], [4.967098, 7.110065, 24.763826], [7.437149, 7.429977, 1.088748], [6.317033, 9.448626, 24.774463], [2.062757, 7.436791, 5.297872], [7.445714, 8.995305, 3.231039], [2.064392, 2.788939, 5.275507], [0.695929, 1.963811, 3.220875], [3.366294, 5.114991, 5.339251], [2.032436, 4.332841, 3.21257], [4.76922, 7.453279, 5.315918], [3.395908, 6.647746, 3.182224], [4.759841, 2.743291, 5.36512], [3.399234, 1.97564, 3.221279], [6.088373, 5.031912, 5.288662], [4.727035, 4.310366, 3.203161], [7.369325, 7.462649, 5.316503], [6.082201, 6.64078, 3.224191], [1.530126, 5.043136, 16.115482], [6.673588, 7.184978, 18.225622], [4.039669, 4.070057, 16.118487], [2.489797, 3.851593, 18.252466], [7.925754, 10.073951, 16.134712], [6.375124, 9.906801, 18.189666], [3.66809, 6.725406, 16.140739], [2.125283, 6.468551, 18.201953], [6.18271, 5.722132, 16.143165], [4.661313, 5.544233, 18.273199], [3.285354, 9.416169, 16.100107], [0.416734, 2.141605, 18.21412], [5.780229, 8.416187, 16.133762], [4.257736, 8.169572, 18.232619], [1.549224, 5.049625, 11.85374], [6.744457, 7.173854, 14.006943], [4.054473, 4.050647, 11.844917], [2.507241, 3.82872, 14.003605], [7.910844, 10.067573, 11.860994], [6.368734, 9.854477, 14.011397], [3.661501, 6.720672, 11.840802], [2.120823, 6.497823, 14.005657], [6.172593, 5.725614, 11.855891], [4.633011, 5.502563, 14.019895], [1.923936, 2.368489, 11.849815], [0.383732, 2.155296, 13.99988], [5.786143, 8.393932, 11.855855], [4.23963, 8.171379, 14.016644], [1.622238, 5.03875, 7.640122], [6.764555, 7.179211, 9.741753], [4.036976, 4.044691, 7.632622], [2.513121, 3.805672, 9.728886], [7.878681, 10.081303, 7.640669], [5.010843, 2.807336, 9.762901], [3.637635, 6.68282, 7.584277], [2.112224, 6.502581, 9.719521], [6.159208, 5.759993, 7.656279], [4.624528, 5.495915, 9.721134], [1.912095, 2.314523, 7.671173], [0.364678, 2.149043, 9.725783], [5.803502, 8.370088, 7.613211], [4.252063, 8.153317, 9.739669]]}}, {"cell": "Σ7(0001) twist boundary with one Nb", "site": "in place of one Ru, 0.1 Å from site 6, 13 neighbours at 2.51–3.29 Å and the next at 3.76", "energy_from_the_grain_eV": -0.271, "k_mesh": [5, 5, 1], "energy_eV": -493486.2439683368, "stress_GPa": [[-0.4852, 0.0112, 0.3905], [0.0112, -0.292, 0.2005], [0.3905, 0.2005, -1.6988]], "total_site_moment_bohr_magnetons": 0.0, "start_made_by": "relaxation in the learned potential PET-OMat", "start_angstrom": {"symbols": ["Ru", "Nb", "Ru", "Ru", "Ru", "Ru", "Ru", "Ru", "Ru", "Ru", "Ru", "Ru", "Ru", "Ru", "Ru", "Ru", "Ru", "Ru", "Ru", "Ru", "Ru", "Ru", "Ru", "Ru", "Ru", "Ru", "Ru", "Ru", "Ru", "Ru", "Ru", "Ru", "Ru", "Ru", "Ru", "Ru", "Ru", "Ru", "Ru", "Ru", "Ru", "Ru", "Ru", "Ru", "Ru", "Ru", "Ru", "Ru", "Ru", "Ru", "Ru", "Ru", "Ru", "Ru", "Ru", "Ru", "Ru", "Ru", "Ru", "Ru", "Ru", "Ru", "Ru", "Ru", "Ru", "Ru", "Ru", "Ru", "Ru", "Ru", "Ru", "Ru", "Ru", "Ru", "Ru", "Ru", "Ru", "Ru", "Ru", "Ru", "Ru", "Ru", "Ru", "Ru"], "cell": [[6.75925, 2.341473, 0.0], [1.35185, 7.024419, 0.0], [0.225308, 2.809767, 25.827049]], "positions": [[0.962146, 3.203515, 22.671615], [6.28681, 4.789544, 20.474553], [2.31205, 5.544875, 22.665907], [1.009943, 4.76413, 20.557073], [3.657713, 7.888359, 22.68505], [2.326991, 7.117218, 20.596412], [5.008805, 10.210942, 22.645075], [3.652767, 9.463656, 20.511211], [4.99632, 5.540256, 22.698477], [3.577227, 4.723116, 20.548642], [6.358148, 7.844265, 22.679221], [4.999951, 7.116907, 20.530371], [7.708364, 10.20478, 22.680267], [6.322695, 9.378399, 20.597467], [0.727421, 0.385353, 1.112405], [7.708237, 11.783586, 24.771778], [2.082277, 2.736309, 1.109746], [0.958214, 4.759833, 24.802003], [3.428559, 5.075618, 1.118017], [2.310712, 7.101889, 24.804294], [4.78397, 7.420246, 1.114323], [3.659862, 9.439517, 24.782186], [4.788161, 2.731818, 1.127001], [3.655666, 4.747522, 24.78972], [6.134775, 5.064296, 1.110493], [5.00454, 7.099332, 24.787885], [7.478363, 7.417388, 1.104793], [6.353501, 9.430948, 24.800984], [2.094914, 7.424081, 5.312208], [7.484386, 8.982717, 3.242945], [2.114984, 2.773911, 5.289297], [0.739728, 1.948432, 3.235257], [3.404972, 5.104618, 5.342325], [2.072008, 4.318121, 3.231802], [4.806433, 7.428805, 5.330505], [3.435932, 6.636698, 3.196046], [4.798129, 2.738461, 5.383479], [3.442515, 1.957449, 3.234442], [6.135274, 5.011358, 5.303255], [4.769345, 4.296283, 3.221921], [7.410532, 7.448627, 5.316258], [6.121594, 6.624693, 3.235547], [1.495397, 5.056212, 16.110406], [6.653607, 7.181817, 18.241924], [4.00128, 4.081694, 16.113194], [2.458331, 3.867204, 18.258933], [7.876529, 10.079681, 16.115126], [6.337463, 9.930376, 18.198985], [3.627992, 6.746121, 16.125978], [2.076831, 6.495201, 18.192452], [6.146237, 5.742349, 16.135219], [4.586436, 5.578254, 18.22284], [3.263758, 9.435333, 16.072511], [0.424638, 2.137773, 18.155196], [5.75197, 8.427874, 16.135587], [4.231517, 8.182618, 18.234538], [1.514558, 5.062382, 11.851541], [6.710428, 7.1877, 14.003984], [4.020839, 4.062756, 11.843931], [2.473561, 3.845105, 13.997135], [7.877669, 10.080416, 11.859798], [6.332098, 9.86673, 14.00433], [3.628432, 6.733853, 11.838261], [2.085199, 6.509254, 13.999271], [6.138734, 5.740064, 11.854275], [4.598323, 5.515996, 14.012411], [1.889756, 2.381645, 11.848408], [0.347978, 2.169358, 13.994514], [5.753196, 8.406286, 11.851747], [4.21009, 8.182825, 14.011173], [1.59324, 5.05421, 7.650465], [6.732717, 7.19113, 9.737378], [4.005537, 4.045652, 7.64286], [2.479885, 3.816829, 9.731812], [7.853048, 10.094118, 7.637155], [4.982098, 2.82133, 9.765511], [3.614309, 6.698828, 7.586059], [2.080846, 6.517986, 9.723877], [6.114928, 5.781259, 7.655055], [4.590227, 5.506363, 9.724583], [1.872639, 2.326099, 7.676212], [0.327497, 2.162356, 9.729029], [5.769535, 8.383367, 7.626893], [4.216914, 8.167043, 9.739147]]}, "relaxed_by_dft_angstrom": {"symbols": ["Ru", "Nb", "Ru", "Ru", "Ru", "Ru", "Ru", "Ru", "Ru", "Ru", "Ru", "Ru", "Ru", "Ru", "Ru", "Ru", "Ru", "Ru", "Ru", "Ru", "Ru", "Ru", "Ru", "Ru", "Ru", "Ru", "Ru", "Ru", "Ru", "Ru", "Ru", "Ru", "Ru", "Ru", "Ru", "Ru", "Ru", "Ru", "Ru", "Ru", "Ru", "Ru", "Ru", "Ru", "Ru", "Ru", "Ru", "Ru", "Ru", "Ru", "Ru", "Ru", "Ru", "Ru", "Ru", "Ru", "Ru", "Ru", "Ru", "Ru", "Ru", "Ru", "Ru", "Ru", "Ru", "Ru", "Ru", "Ru", "Ru", "Ru", "Ru", "Ru", "Ru", "Ru", "Ru", "Ru", "Ru", "Ru", "Ru", "Ru", "Ru", "Ru", "Ru", "Ru"], "cell": [[6.75925, 2.341473, 0.0], [1.35185, 7.024419, 0.0], [0.225308, 2.809767, 25.827049]], "positions": [[0.951249, 3.207642, 22.671813], [6.276457, 4.800643, 20.48079], [2.306492, 5.5568, 22.67162], [1.007813, 4.76992, 20.564504], [3.651108, 7.893093, 22.676292], [2.299562, 7.140584, 20.591601], [4.994977, 10.219429, 22.648358], [3.637283, 9.468656, 20.49478], [4.988078, 5.545656, 22.6964], [3.565957, 4.737507, 20.549269], [6.349413, 7.854361, 22.678349], [4.997178, 7.123463, 20.528528], [7.699478, 10.215543, 22.681259], [6.307582, 9.392705, 20.59898], [0.72811, 0.388633, 1.112793], [7.704691, 11.788233, 24.767295], [2.081723, 2.73724, 1.109615], [0.953113, 4.765652, 24.797876], [3.430084, 5.07766, 1.111219], [2.309901, 7.109697, 24.809618], [4.784376, 7.421291, 1.108323], [3.655661, 9.44165, 24.781051], [4.786085, 2.735286, 1.127375], [3.651763, 4.749437, 24.792806], [6.134428, 5.064103, 1.104142], [5.000108, 7.104766, 24.789002], [7.476786, 7.4157, 1.106989], [6.350002, 9.437519, 24.800569], [2.101753, 7.421063, 5.31435], [7.488799, 8.981776, 3.235279], [2.12259, 2.771685, 5.288424], [0.74421, 1.947933, 3.236606], [3.410776, 5.101039, 5.342904], [2.077579, 4.316882, 3.234086], [4.810363, 7.426081, 5.327496], [3.441459, 6.634579, 3.195563], [4.808288, 2.738136, 5.386174], [3.444434, 1.95533, 3.23418], [6.141603, 5.005159, 5.301331], [4.772432, 4.295629, 3.224479], [7.414341, 7.445546, 5.32034], [6.124889, 6.620813, 3.235789], [1.501585, 5.046101, 16.11189], [6.667153, 7.173523, 18.235447], [4.011528, 4.072812, 16.117391], [2.474256, 3.861516, 18.25184], [7.888391, 10.073803, 16.11546], [6.356204, 9.920224, 18.206487], [3.64052, 6.739252, 16.122233], [2.099847, 6.479321, 18.193172], [6.15602, 5.731268, 16.138741], [4.600755, 5.557951, 18.240172], [3.267358, 9.424569, 16.07386], [0.437478, 2.122013, 18.173605], [5.75837, 8.419903, 16.133192], [4.23952, 8.170688, 18.231496], [1.513754, 5.062671, 11.852674], [6.714793, 7.1834, 14.001431], [4.020064, 4.062096, 11.846268], [2.477889, 3.840144, 13.99596], [7.876306, 10.079389, 11.86154], [6.334631, 9.861656, 14.006435], [3.628556, 6.733408, 11.839166], [2.088424, 6.50377, 13.998253], [6.137353, 5.739368, 11.856294], [4.60274, 5.510685, 14.01557], [1.887768, 2.380638, 11.847343], [0.351886, 2.165522, 13.995555], [5.751179, 8.405388, 11.852063], [4.214238, 8.177196, 14.007207], [1.584977, 5.058544, 7.650722], [6.728592, 7.192952, 9.736124], [4.000594, 4.050474, 7.641584], [2.474707, 3.817935, 9.731417], [7.842782, 10.09968, 7.635227], [4.976965, 2.823275, 9.766323], [3.609936, 6.704397, 7.586766], [2.077026, 6.519998, 9.723751], [6.109563, 5.786908, 7.655662], [4.585612, 5.507642, 9.722739], [1.863001, 2.326875, 7.672134], [0.322628, 2.164024, 9.728919], [5.761643, 8.386243, 7.624854], [4.211634, 8.169577, 9.736773]]}}, {"cell": "Σ7(0001) twist boundary with one Nb", "site": "in place of one Ru, with the grains slid, 12 neighbours at 2.62–2.74 Å and the next at 3.67", "energy_from_the_grain_eV": 0.02, "k_mesh": [5, 5, 1], "energy_eV": -493485.9501315729, "stress_GPa": [[-0.3598, 0.0118, 0.0051], [0.0118, -0.5695, 0.0514], [0.0051, 0.0514, -1.8539]], "total_site_moment_bohr_magnetons": 0.0, "start_made_by": "relaxation in the learned potential PET-OMat", "start_angstrom": {"symbols": ["Ru", "Ru", "Ru", "Ru", "Ru", "Ru", "Ru", "Ru", "Ru", "Ru", "Ru", "Ru", "Ru", "Ru", "Ru", "Ru", "Ru", "Ru", "Ru", "Ru", "Ru", "Ru", "Ru", "Ru", "Ru", "Ru", "Ru", "Ru", "Ru", "Ru", "Ru", "Ru", "Ru", "Ru", "Ru", "Ru", "Ru", "Nb", "Ru", "Ru", "Ru", "Ru", "Ru", "Ru", "Ru", "Ru", "Ru", "Ru", "Ru", "Ru", "Ru", "Ru", "Ru", "Ru", "Ru", "Ru", "Ru", "Ru", "Ru", "Ru", "Ru", "Ru", "Ru", "Ru", "Ru", "Ru", "Ru", "Ru", "Ru", "Ru", "Ru", "Ru", "Ru", "Ru", "Ru", "Ru", "Ru", "Ru", "Ru", "Ru", "Ru", "Ru", "Ru", "Ru"], "cell": [[6.75925, 2.341473, 0.0], [1.35185, 7.024419, 0.0], [0.225308, 2.809767, 25.827049]], "positions": [[1.091752, 3.48268, 22.622385], [6.478, 5.125261, 20.507947], [2.42751, 5.842987, 22.651039], [1.077956, 5.012622, 20.503905], [3.781882, 8.148773, 22.672869], [2.449788, 7.401884, 20.501212], [5.137485, 10.502203, 22.633612], [3.813041, 9.694062, 20.587965], [5.124309, 5.823754, 22.632466], [3.719427, 5.014785, 20.564496], [6.504157, 8.170069, 22.631308], [5.187415, 7.36477, 20.554084], [7.866403, 10.527155, 22.644091], [6.520456, 9.740151, 20.585976], [0.86732, 0.687165, 1.079432], [7.842651, 12.084014, 24.741411], [2.194993, 3.036966, 1.067747], [1.084576, 5.044135, 24.746301], [3.563011, 5.356051, 1.097319], [2.435853, 7.400249, 24.764612], [4.911098, 7.694348, 1.07109], [3.783074, 9.727211, 24.750302], [4.926214, 3.038022, 1.067677], [3.786273, 5.046452, 24.772072], [6.268092, 5.366835, 1.07048], [5.142344, 7.394769, 24.739674], [7.606775, 7.721212, 1.07293], [6.498338, 9.736313, 24.757452], [2.243522, 7.731082, 5.364451], [7.640733, 9.278427, 3.201569], [2.202609, 3.131182, 5.455452], [0.854119, 2.237181, 3.211663], [3.58263, 5.300135, 5.308467], [2.199872, 4.622229, 3.220735], [4.883361, 7.630071, 5.353358], [3.519534, 6.91218, 3.190544], [4.929948, 3.038238, 5.391231], [3.549051, 2.246428, 3.291574], [6.283744, 5.381192, 5.274017], [4.928255, 4.601429, 3.214759], [7.554998, 7.774301, 5.286419], [6.277848, 6.92118, 3.222127], [1.355567, 4.789579, 16.111663], [6.567468, 6.87805, 18.263038], [3.881934, 3.787739, 16.140004], [2.337075, 3.615491, 18.213263], [7.73962, 9.782386, 16.138523], [6.158416, 9.560257, 18.188242], [3.500826, 6.459673, 16.148334], [1.970459, 6.252516, 18.24597], [6.029433, 5.452466, 16.118078], [4.497081, 5.255339, 18.171687], [3.10914, 9.139976, 16.145368], [0.232601, 1.81786, 18.221528], [5.612084, 8.102546, 16.124687], [4.025274, 7.929058, 18.300466], [1.377615, 4.769601, 11.865257], [6.579959, 6.893532, 14.003585], [3.883291, 3.770645, 11.872961], [2.337302, 3.549589, 14.023491], [7.745221, 9.781521, 11.864888], [6.194455, 9.569674, 14.020478], [3.49681, 6.44963, 11.859119], [1.956248, 6.222072, 14.019247], [6.001732, 5.443011, 11.871351], [4.463208, 5.222367, 14.01965], [1.756273, 2.087137, 11.867127], [0.216349, 1.869903, 14.013696], [5.62279, 8.116298, 11.861774], [4.068625, 7.898657, 14.033806], [1.392454, 4.738414, 7.668902], [6.595617, 6.884479, 9.740196], [3.841358, 3.783764, 7.618486], [2.342651, 3.517352, 9.774291], [7.76902, 9.754217, 7.647486], [4.841698, 2.559198, 9.773459], [3.492838, 6.489745, 7.62665], [1.959962, 6.206274, 9.730902], [5.972726, 5.427468, 7.707043], [4.435414, 5.209897, 9.754839], [1.718104, 2.007078, 7.652853], [0.209862, 1.855896, 9.748467], [5.711024, 8.144112, 7.668212], [4.091109, 7.89631, 9.744738]]}, "relaxed_by_dft_angstrom": {"symbols": ["Ru", "Ru", "Ru", "Ru", "Ru", "Ru", "Ru", "Ru", "Ru", "Ru", "Ru", "Ru", "Ru", "Ru", "Ru", "Ru", "Ru", "Ru", "Ru", "Ru", "Ru", "Ru", "Ru", "Ru", "Ru", "Ru", "Ru", "Ru", "Ru", "Ru", "Ru", "Ru", "Ru", "Ru", "Ru", "Ru", "Ru", "Nb", "Ru", "Ru", "Ru", "Ru", "Ru", "Ru", "Ru", "Ru", "Ru", "Ru", "Ru", "Ru", "Ru", "Ru", "Ru", "Ru", "Ru", "Ru", "Ru", "Ru", "Ru", "Ru", "Ru", "Ru", "Ru", "Ru", "Ru", "Ru", "Ru", "Ru", "Ru", "Ru", "Ru", "Ru", "Ru", "Ru", "Ru", "Ru", "Ru", "Ru", "Ru", "Ru", "Ru", "Ru", "Ru", "Ru"], "cell": [[6.75925, 2.341473, 0.0], [1.35185, 7.024419, 0.0], [0.225308, 2.809767, 25.827049]], "positions": [[1.095458, 3.4899, 22.625739], [6.48537, 5.123488, 20.526926], [2.4405, 5.847051, 22.659385], [1.093684, 5.028187, 20.506896], [3.801292, 8.161199, 22.669564], [2.457948, 7.421245, 20.518837], [5.148359, 10.512433, 22.640028], [3.804721, 9.710604, 20.565676], [5.134812, 5.836608, 22.63671], [3.746004, 5.033492, 20.579208], [6.513931, 8.174877, 22.6225], [5.193743, 7.371951, 20.535717], [7.869734, 10.532543, 22.648352], [6.540068, 9.747798, 20.581931], [0.873324, 0.689404, 1.091984], [7.851933, 12.082808, 24.745147], [2.204597, 3.039374, 1.071841], [1.092285, 5.045357, 24.741198], [3.571109, 5.356089, 1.097578], [2.447869, 7.399748, 24.753777], [4.91964, 7.692618, 1.057708], [3.790185, 9.732147, 24.749226], [4.934571, 3.035596, 1.062793], [3.792208, 5.054921, 24.784308], [6.279487, 5.366106, 1.076552], [5.151451, 7.402447, 24.748471], [7.61993, 7.719991, 1.088412], [6.513908, 9.739134, 24.758954], [2.259197, 7.719019, 5.34061], [7.64568, 9.27397, 3.196862], [2.217773, 3.100983, 5.411527], [0.869238, 2.233145, 3.204489], [3.576701, 5.299606, 5.320926], [2.212947, 4.615627, 3.221037], [4.902648, 7.653814, 5.348351], [3.54797, 6.909733, 3.196473], [4.941249, 3.055244, 5.394444], [3.568739, 2.238718, 3.277142], [6.311723, 5.358213, 5.270373], [4.930746, 4.593389, 3.223064], [7.581674, 7.754721, 5.298619], [6.283415, 6.919415, 3.225505], [1.346173, 4.772266, 16.110301], [6.558345, 6.867671, 18.254286], [3.869373, 3.778469, 16.136196], [2.329523, 3.595853, 18.222079], [7.730478, 9.775387, 16.140973], [6.14924, 9.547737, 18.19232], [3.490508, 6.450457, 16.148609], [1.950797, 6.237341, 18.233448], [6.013951, 5.438747, 16.122675], [4.482938, 5.241416, 18.20676], [3.102358, 9.131797, 16.143244], [0.240201, 1.807661, 18.226258], [5.603089, 8.099061, 16.124516], [4.007244, 7.899525, 18.270886], [1.365128, 4.769047, 11.862764], [6.574273, 6.88959, 14.009809], [3.871279, 3.771088, 11.875171], [2.325453, 3.54923, 14.019055], [7.736478, 9.783554, 11.865166], [6.18506, 9.563294, 14.01856], [3.484337, 6.450133, 11.861823], [1.945872, 6.218759, 14.025633], [5.990656, 5.442095, 11.874253], [4.455537, 5.220326, 14.016027], [1.743395, 2.088398, 11.864779], [0.20541, 1.864276, 14.014546], [5.613001, 8.118805, 11.867097], [4.0581, 7.894339, 14.02522], [1.384707, 4.752064, 7.668184], [6.58243, 6.891362, 9.744625], [3.836016, 3.782437, 7.631283], [2.331355, 3.529302, 9.771425], [7.756108, 9.779256, 7.643388], [4.831791, 2.557134, 9.771896], [3.457984, 6.494477, 7.623423], [1.945102, 6.217418, 9.730963], [5.965011, 5.442431, 7.686077], [4.431556, 5.214619, 9.753678], [1.721254, 2.024738, 7.668206], [0.190182, 1.866912, 9.745954], [5.671823, 8.143964, 7.668462], [4.079771, 7.895779, 9.747168]]}}], "run_times": ["r²SCAN lattice constants in the DFT code (2 atoms): 54 s on 16 vCPUs (Intel Xeon).", "r²SCAN equation of state in the DFT code (2 atoms): 19 s on 16 vCPUs (AMD EPYC).", "vibrations with the learned potential PET-OMat (96 atoms): 56 s on 16 vCPUs (AMD EPYC).", "search for sites, and vibrations, with the learned potential PET-OMat, 4 runs (80 to 96 atoms): 83 to 191 s each on 16 vCPUs (AMD EPYC).", "r²SCAN relaxation, 13 runs (80 to 96 atoms): 39 to 815 s each on 16 vCPUs (AMD EPYC, Intel Xeon).", "search for the boundary's structure with the learned potential PET-OMat, 3 runs (80 to 88 atoms): 65 to 67 s each on 16 vCPUs (AMD EPYC)."]}